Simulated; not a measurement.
{"material": "Sn in Ta at 400 K", "family": "solutes at the grain boundaries of liners, plugs and other chip metals", "design": {"metal": "Ta", "solute": "Sn", "kelvin": 400}, "subject": "A solute's segregation to high-angle grain boundaries of a metal", "method": "The DFT code: r²SCAN with PAW at 420 eV and Gaussian smearing of 0.2 eV, extrapolated to none, with spin where the host is Co, and a starting spin on solutes that may keep one. One solute lies in a crystal of 96 to 128 atoms, or at one of three high-angle boundaries in a periodic bicrystal of 80 to 112. The learned potential PET-OMat (or PET-MAD, for Ti, and for O and F in Co, Mo and W) picks up to four sites at each, and DFT relaxes them. The boundaries' widths, the harmonic vibrations and the thermal expansion come from such a potential. White and Coghlan's isotherm combines the sites. Each energy is corrected, from DFT's stress, for the strain that the cell would release if the grain could swell or the boundary widen. The boundary's stiffness is the potential's.", "check_against_measurements": {"summary": "No usable free energy of one solute was found measured in any of these metals, so the checks are on others. On fourteen pairs in Cu, Ni, Al, Pt and Nb, the change between two solutes was 0.28 eV off, against 0.46 for predicting no change, and on ten in Fe it was 0.55 against 0.35, mostly since P and S were 1.1 and 0.7 eV too strong, with nearly every large change in the right direction. The measured values were about 0.6 of ours, so the error grows with the strength. Four pairs in hcp metals were checked, which is too few for a verdict. Ca and Y in Mg (−0.37 and −0.25 eV) were near the −0.32 and −0.27 that we derived from single boundaries' profiles (Mouhib 2024, whose own value from the peak is about −0.16, and Robson 2016). Co and Cr in Zr were too strong by 1.2 and 0.5 eV, against tracer diffusion's −0.07 and 0 (Corvalán Moya 2007), and the cause is unchecked. In an as-grown Ru film, which needn't be at equilibrium, one impurity that segregates in our calculation wasn't enriched at the boundaries (Wang and co-workers). Nothing checks the deepest site or the added volume, and the clean boundaries' energies, which the reports print, failed a check against hot metals, by threefold in W and Mo.", "properties": {"free energy of segregation to the boundaries": {"bar": "unchecked", "least_change_taken_as_resolved": "0.7 eV"}}, "failed": {"a clean boundary's energy": "an error in a change of 0.60 in the logarithm, against a bar of 0.30 and 0.50 for predicting no change"}}, "limits": "Three ordered boundaries stand for a polycrystal's. The sites fill independently, so solutes neither attract nor repel one another, beyond their own images 5 to 10 Å away. Whether the solute would dissolve or precipitate isn't tested. A site is set aside if the boundary rebuilds around it and stays so without the solute. In the small cell one grain can slide about 1 Å towards a solute. Such sites are kept, and their number is rough. A solute with no preference comes out near −0.05 eV, since the sites that are counted can make several monolayers. The boundaries in Ti, hcp Co and Au include twins or other boundaries of low energy, since some that are more general rebuild in the potential. r²SCAN in the DFT code gives hcp Co a fault of −75 mJ/m², against a measured 27 (Korner 1983), and magnetises Pd, which is held nonmagnetic here. The causes are unchecked. A solute with spin starts from one state in each cell, and no lower one is sought. In test cells of non-magnetic metals, of which only Cu's had a grain boundary, other starts lowered none by more than 0.13 eV, except Co in Au (0.7 eV). At the twist boundaries of Ti and hcp Co, the k-mesh lacks some of the cell's symmetry along its long axis, which the DFT code may warn of. The effect wasn't measured.", "values": [{"property": "volume that one dissolved atom adds", "value": 2.834, "unit": "Å³"}, {"property": "free energy of segregation to the boundaries", "value": -0.425, "unit": "eV"}, {"property": "segregation energy at the deepest site that was calculated", "value": -0.358, "unit": "eV"}], "free_energy_of_segregation_eV_by_kelvin": {"400": -0.425, "500": -0.452, "600": -0.48, "700": -0.511, "800": -0.544, "900": -0.579}, "report": "Ta is bcc here, with a = 3.305 Å and a bulk modulus of 202 GPa.\nIn the grain, Sn (in place of one Ta, 14 neighbours at 2.95–3.31 Å and the next at 4.68) changes the volume by +2.83 Å³, or +16% of one Ta atom's. The learned potential PET-OMat relaxed that cell, and r²SCAN relaxed it further.\nThe energy to move one Sn from the grain to each site, without vibrations, so that a negative one attracts it. The learned potential PET-OMat picked and first relaxed these sites, and r²SCAN in the DFT code relaxed them further wherever its forces asked for that. A site's number names a place in that clean boundary, and is the same for every solute in this metal. Its count can take in other sites that are nearly alike.\n  Σ11(332) tilt, clean 1.24 J/m² at 0 K:\n    -0.36 eV, counted as 7.8 sites/nm² (in place of one Ta, with the grains slid, 12 neighbours at 2.73–3.18 Å and the next at 4.42)\n    +0.13 eV, counted as 15.6 sites/nm² (in place of one Ta, with the grains slid, 14 neighbours at 2.90–3.50 Å and the next at 4.19)\n  Σ5(310) tilt, clean 1.55 J/m² at 0 K:\n    -0.33 eV, counted as 11.6 sites/nm² (in place of one Ta, 0.2 Å from site 2, 13 neighbours at 2.80–3.82 Å and the next at 4.46)\n    -0.08 eV, counted as 11.6 sites/nm² (in place of one Ta, 0.1 Å from site 3, 14 neighbours at 2.87–3.91 Å and the next at 4.52)\n    -0.05 eV, counted as 11.6 sites/nm² (in place of one Ta, 0.2 Å from site 1, with like sites only 2.94 Å apart, 12 neighbours at 2.78–3.58 Å and the next at 3.84)\n  Σ5(210) tilt, clean 1.50 J/m² at 0 K:\n    -0.31 eV, counted as 4.1 sites/nm² (in place of one Ta, 0.0 Å from site 2, 12 neighbours at 2.80–3.25 Å and the next at 4.45)\n    -0.26 eV, counted as 4.1 sites/nm² (in place of one Ta, 0.1 Å from site 3, with like sites only 2.63 Å apart, 12 neighbours at 2.75–3.36 Å and the next at 4.29)\n    -0.23 eV, counted as 4.1 sites/nm² (in place of one Ta, 0.1 Å from site 3, with like sites only 2.63 Å apart, 12 neighbours at 2.75–3.32 Å and the next at 4.29)\nTo the three boundaries together, at 400 K and a quarter of a monolayer, the free energy of segregation is -0.43 eV. It would be -0.31 without the vibrations and thermal expansion, which are the learned potential's, on the structures that it relaxed.", "cells": [{"cell": "clean grain", "k_mesh": [4, 4, 4], "energy_eV": -1272872.4726593425, "stress_GPa": [[-0.051, 0.0, -0.0], [0.0, -0.051, 0.0], [-0.0, 0.0, -0.051]], "total_site_moment_bohr_magnetons": 0.0, "start_made_by": "the ideal lattice", "start_angstrom": {"symbols": ["Ta", "Ta", "Ta", "Ta", "Ta", "Ta", "Ta", "Ta", "Ta", "Ta", "Ta", "Ta", "Ta", "Ta", "Ta", "Ta", "Ta", "Ta", "Ta", "Ta", "Ta", "Ta", "Ta", "Ta", "Ta", "Ta", "Ta", "Ta", "Ta", "Ta", "Ta", "Ta", "Ta", "Ta", "Ta", "Ta", "Ta", "Ta", "Ta", "Ta", "Ta", "Ta", "Ta", "Ta", "Ta", "Ta", "Ta", "Ta", "Ta", "Ta", "Ta", "Ta", "Ta", "Ta", "Ta", "Ta", "Ta", "Ta", "Ta", "Ta", "Ta", "Ta", "Ta", "Ta", "Ta", "Ta", "Ta", "Ta", "Ta", "Ta", "Ta", "Ta", "Ta", "Ta", "Ta", "Ta", "Ta", "Ta", "Ta", "Ta", "Ta", "Ta", "Ta", "Ta", "Ta", "Ta", "Ta", "Ta", "Ta", "Ta", "Ta", "Ta", "Ta", "Ta", "Ta", "Ta", "Ta", "Ta", "Ta", "Ta", "Ta", "Ta", "Ta", "Ta", "Ta", "Ta", "Ta", "Ta", "Ta", "Ta", "Ta", "Ta", "Ta", "Ta", "Ta", "Ta", "Ta", "Ta", "Ta", "Ta", "Ta", "Ta", "Ta", "Ta", "Ta", "Ta", "Ta", "Ta"], "cell": [[13.2208, 0.0, 0.0], [0.0, 13.2208, 0.0], [0.0, 0.0, 13.2208]], "positions": [[0.0, 0.0, 0.0], [1.6526, 1.6526, 1.6526], [0.0, 0.0, 3.3052], [1.6526, 1.6526, 4.9578], [0.0, 0.0, 6.6104], [1.6526, 1.6526, 8.263], [0.0, 0.0, 9.9156], [1.6526, 1.6526, 11.5682], [0.0, 3.3052, 0.0], [1.6526, 4.9578, 1.6526], [0.0, 3.3052, 3.3052], [1.6526, 4.9578, 4.9578], [0.0, 3.3052, 6.6104], [1.6526, 4.9578, 8.263], [0.0, 3.3052, 9.9156], [1.6526, 4.9578, 11.5682], [0.0, 6.6104, 0.0], [1.6526, 8.263, 1.6526], [0.0, 6.6104, 3.3052], [1.6526, 8.263, 4.9578], [0.0, 6.6104, 6.6104], [1.6526, 8.263, 8.263], [0.0, 6.6104, 9.9156], [1.6526, 8.263, 11.5682], [0.0, 9.9156, 0.0], [1.6526, 11.5682, 1.6526], [0.0, 9.9156, 3.3052], [1.6526, 11.5682, 4.9578], [0.0, 9.9156, 6.6104], [1.6526, 11.5682, 8.263], [0.0, 9.9156, 9.9156], [1.6526, 11.5682, 11.5682], [3.3052, 0.0, 0.0], [4.9578, 1.6526, 1.6526], [3.3052, 0.0, 3.3052], [4.9578, 1.6526, 4.9578], [3.3052, 0.0, 6.6104], [4.9578, 1.6526, 8.263], [3.3052, 0.0, 9.9156], [4.9578, 1.6526, 11.5682], [3.3052, 3.3052, 0.0], [4.9578, 4.9578, 1.6526], [3.3052, 3.3052, 3.3052], [4.9578, 4.9578, 4.9578], [3.3052, 3.3052, 6.6104], [4.9578, 4.9578, 8.263], [3.3052, 3.3052, 9.9156], [4.9578, 4.9578, 11.5682], [3.3052, 6.6104, 0.0], [4.9578, 8.263, 1.6526], [3.3052, 6.6104, 3.3052], [4.9578, 8.263, 4.9578], [3.3052, 6.6104, 6.6104], [4.9578, 8.263, 8.263], [3.3052, 6.6104, 9.9156], [4.9578, 8.263, 11.5682], [3.3052, 9.9156, 0.0], [4.9578, 11.5682, 1.6526], [3.3052, 9.9156, 3.3052], [4.9578, 11.5682, 4.9578], [3.3052, 9.9156, 6.6104], [4.9578, 11.5682, 8.263], [3.3052, 9.9156, 9.9156], [4.9578, 11.5682, 11.5682], [6.6104, 0.0, 0.0], [8.263, 1.6526, 1.6526], [6.6104, 0.0, 3.3052], [8.263, 1.6526, 4.9578], [6.6104, 0.0, 6.6104], [8.263, 1.6526, 8.263], [6.6104, 0.0, 9.9156], [8.263, 1.6526, 11.5682], [6.6104, 3.3052, 0.0], [8.263, 4.9578, 1.6526], [6.6104, 3.3052, 3.3052], [8.263, 4.9578, 4.9578], [6.6104, 3.3052, 6.6104], [8.263, 4.9578, 8.263], [6.6104, 3.3052, 9.9156], [8.263, 4.9578, 11.5682], [6.6104, 6.6104, 0.0], [8.263, 8.263, 1.6526], [6.6104, 6.6104, 3.3052], [8.263, 8.263, 4.9578], [6.6104, 6.6104, 6.6104], [8.263, 8.263, 8.263], [6.6104, 6.6104, 9.9156], [8.263, 8.263, 11.5682], [6.6104, 9.9156, 0.0], [8.263, 11.5682, 1.6526], [6.6104, 9.9156, 3.3052], [8.263, 11.5682, 4.9578], [6.6104, 9.9156, 6.6104], [8.263, 11.5682, 8.263], [6.6104, 9.9156, 9.9156], [8.263, 11.5682, 11.5682], [9.9156, 0.0, 0.0], [11.5682, 1.6526, 1.6526], [9.9156, 0.0, 3.3052], [11.5682, 1.6526, 4.9578], [9.9156, 0.0, 6.6104], [11.5682, 1.6526, 8.263], [9.9156, 0.0, 9.9156], [11.5682, 1.6526, 11.5682], [9.9156, 3.3052, 0.0], [11.5682, 4.9578, 1.6526], [9.9156, 3.3052, 3.3052], [11.5682, 4.9578, 4.9578], [9.9156, 3.3052, 6.6104], [11.5682, 4.9578, 8.263], [9.9156, 3.3052, 9.9156], [11.5682, 4.9578, 11.5682], [9.9156, 6.6104, 0.0], [11.5682, 8.263, 1.6526], [9.9156, 6.6104, 3.3052], [11.5682, 8.263, 4.9578], [9.9156, 6.6104, 6.6104], [11.5682, 8.263, 8.263], [9.9156, 6.6104, 9.9156], [11.5682, 8.263, 11.5682], [9.9156, 9.9156, 0.0], [11.5682, 11.5682, 1.6526], [9.9156, 9.9156, 3.3052], [11.5682, 11.5682, 4.9578], [9.9156, 9.9156, 6.6104], [11.5682, 11.5682, 8.263], [9.9156, 9.9156, 9.9156], [11.5682, 11.5682, 11.5682]]}, "relaxed_by_dft_angstrom": {"symbols": ["Ta", "Ta", "Ta", "Ta", "Ta", "Ta", "Ta", "Ta", "Ta", "Ta", "Ta", "Ta", "Ta", "Ta", "Ta", "Ta", "Ta", "Ta", "Ta", "Ta", "Ta", "Ta", "Ta", "Ta", "Ta", "Ta", "Ta", "Ta", "Ta", "Ta", "Ta", "Ta", "Ta", "Ta", "Ta", "Ta", "Ta", "Ta", "Ta", "Ta", "Ta", "Ta", "Ta", "Ta", "Ta", "Ta", "Ta", "Ta", "Ta", "Ta", "Ta", "Ta", "Ta", "Ta", "Ta", "Ta", "Ta", "Ta", "Ta", "Ta", "Ta", "Ta", "Ta", "Ta", "Ta", "Ta", "Ta", "Ta", "Ta", "Ta", "Ta", "Ta", "Ta", "Ta", "Ta", "Ta", "Ta", "Ta", "Ta", "Ta", "Ta", "Ta", "Ta", "Ta", "Ta", "Ta", "Ta", "Ta", "Ta", "Ta", "Ta", "Ta", "Ta", "Ta", "Ta", "Ta", "Ta", "Ta", "Ta", "Ta", "Ta", "Ta", "Ta", "Ta", "Ta", "Ta", "Ta", "Ta", "Ta", "Ta", "Ta", "Ta", "Ta", "Ta", "Ta", "Ta", "Ta", "Ta", "Ta", "Ta", "Ta", "Ta", "Ta", "Ta", "Ta", "Ta", "Ta", "Ta"], "cell": [[13.2208, 0.0, 0.0], [0.0, 13.2208, 0.0], [0.0, 0.0, 13.2208]], "positions": [[-0.0, -0.0, -0.0], [1.6526, 1.6526, 1.6526], [-0.0, -0.0, 3.3052], [1.6526, 1.6526, 4.9578], [-0.0, -0.0, 6.6104], [1.6526, 1.6526, 8.263], [-0.0, -0.0, 9.9156], [1.6526, 1.6526, 11.5682], [-0.0, 3.3052, -0.0], [1.6526, 4.9578, 1.6526], [-0.0, 3.3052, 3.3052], [1.6526, 4.9578, 4.9578], [-0.0, 3.3052, 6.6104], [1.6526, 4.9578, 8.263], [-0.0, 3.3052, 9.9156], [1.6526, 4.9578, 11.5682], [-0.0, 6.6104, -0.0], [1.6526, 8.263, 1.6526], [-0.0, 6.6104, 3.3052], [1.6526, 8.263, 4.9578], [-0.0, 6.6104, 6.6104], [1.6526, 8.263, 8.263], [-0.0, 6.6104, 9.9156], [1.6526, 8.263, 11.5682], [-0.0, 9.9156, -0.0], [1.6526, 11.5682, 1.6526], [-0.0, 9.9156, 3.3052], [1.6526, 11.5682, 4.9578], [-0.0, 9.9156, 6.6104], [1.6526, 11.5682, 8.263], [-0.0, 9.9156, 9.9156], [1.6526, 11.5682, 11.5682], [3.3052, -0.0, -0.0], [4.9578, 1.6526, 1.6526], [3.3052, -0.0, 3.3052], [4.9578, 1.6526, 4.9578], [3.3052, -0.0, 6.6104], [4.9578, 1.6526, 8.263], [3.3052, -0.0, 9.9156], [4.9578, 1.6526, 11.5682], [3.3052, 3.3052, -0.0], [4.9578, 4.9578, 1.6526], [3.3052, 3.3052, 3.3052], [4.9578, 4.9578, 4.9578], [3.3052, 3.3052, 6.6104], [4.9578, 4.9578, 8.263], [3.3052, 3.3052, 9.9156], [4.9578, 4.9578, 11.5682], [3.3052, 6.6104, -0.0], [4.9578, 8.263, 1.6526], [3.3052, 6.6104, 3.3052], [4.9578, 8.263, 4.9578], [3.3052, 6.6104, 6.6104], [4.9578, 8.263, 8.263], [3.3052, 6.6104, 9.9156], [4.9578, 8.263, 11.5682], [3.3052, 9.9156, -0.0], [4.9578, 11.5682, 1.6526], [3.3052, 9.9156, 3.3052], [4.9578, 11.5682, 4.9578], [3.3052, 9.9156, 6.6104], [4.9578, 11.5682, 8.263], [3.3052, 9.9156, 9.9156], [4.9578, 11.5682, 11.5682], [6.6104, -0.0, -0.0], [8.263, 1.6526, 1.6526], [6.6104, -0.0, 3.3052], [8.263, 1.6526, 4.9578], [6.6104, -0.0, 6.6104], [8.263, 1.6526, 8.263], [6.6104, -0.0, 9.9156], [8.263, 1.6526, 11.5682], [6.6104, 3.3052, -0.0], [8.263, 4.9578, 1.6526], [6.6104, 3.3052, 3.3052], [8.263, 4.9578, 4.9578], [6.6104, 3.3052, 6.6104], [8.263, 4.9578, 8.263], [6.6104, 3.3052, 9.9156], [8.263, 4.9578, 11.5682], [6.6104, 6.6104, -0.0], [8.263, 8.263, 1.6526], [6.6104, 6.6104, 3.3052], [8.263, 8.263, 4.9578], [6.6104, 6.6104, 6.6104], [8.263, 8.263, 8.263], [6.6104, 6.6104, 9.9156], [8.263, 8.263, 11.5682], [6.6104, 9.9156, -0.0], [8.263, 11.5682, 1.6526], [6.6104, 9.9156, 3.3052], [8.263, 11.5682, 4.9578], [6.6104, 9.9156, 6.6104], [8.263, 11.5682, 8.263], [6.6104, 9.9156, 9.9156], [8.263, 11.5682, 11.5682], [9.9156, -0.0, -0.0], [11.5682, 1.6526, 1.6526], [9.9156, -0.0, 3.3052], [11.5682, 1.6526, 4.9578], [9.9156, -0.0, 6.6104], [11.5682, 1.6526, 8.263], [9.9156, -0.0, 9.9156], [11.5682, 1.6526, 11.5682], [9.9156, 3.3052, -0.0], [11.5682, 4.9578, 1.6526], [9.9156, 3.3052, 3.3052], [11.5682, 4.9578, 4.9578], [9.9156, 3.3052, 6.6104], [11.5682, 4.9578, 8.263], [9.9156, 3.3052, 9.9156], [11.5682, 4.9578, 11.5682], [9.9156, 6.6104, -0.0], [11.5682, 8.263, 1.6526], [9.9156, 6.6104, 3.3052], [11.5682, 8.263, 4.9578], [9.9156, 6.6104, 6.6104], [11.5682, 8.263, 8.263], [9.9156, 6.6104, 9.9156], [11.5682, 8.263, 11.5682], [9.9156, 9.9156, -0.0], [11.5682, 11.5682, 1.6526], [9.9156, 9.9156, 3.3052], [11.5682, 11.5682, 4.9578], [9.9156, 9.9156, 6.6104], [11.5682, 11.5682, 8.263], [9.9156, 9.9156, 9.9156], [11.5682, 11.5682, 11.5682]]}}, {"cell": "grain with one Sn", "site": "in place of one Ta, 14 neighbours at 2.95–3.31 Å and the next at 4.68", "energy_from_the_grain_eV": 0.0, "k_mesh": [4, 4, 4], "energy_eV": -1268967.1241930332, "stress_GPa": [[-0.2991, 0.0, -0.0], [0.0, -0.2991, -0.0], [-0.0, -0.0, -0.2991]], "total_site_moment_bohr_magnetons": 0.0, "start_made_by": "relaxation in the learned potential PET-OMat", "start_angstrom": {"symbols": ["Sn", "Ta", "Ta", "Ta", "Ta", "Ta", "Ta", "Ta", "Ta", "Ta", "Ta", "Ta", "Ta", "Ta", "Ta", "Ta", "Ta", "Ta", "Ta", "Ta", "Ta", "Ta", "Ta", "Ta", "Ta", "Ta", "Ta", "Ta", "Ta", "Ta", "Ta", "Ta", "Ta", "Ta", "Ta", "Ta", "Ta", "Ta", "Ta", "Ta", "Ta", "Ta", "Ta", "Ta", "Ta", "Ta", "Ta", "Ta", "Ta", "Ta", "Ta", "Ta", "Ta", "Ta", "Ta", "Ta", "Ta", "Ta", "Ta", "Ta", "Ta", "Ta", "Ta", "Ta", "Ta", "Ta", "Ta", "Ta", "Ta", "Ta", "Ta", "Ta", "Ta", "Ta", "Ta", "Ta", "Ta", "Ta", "Ta", "Ta", "Ta", "Ta", "Ta", "Ta", "Ta", "Ta", "Ta", "Ta", "Ta", "Ta", "Ta", "Ta", "Ta", "Ta", "Ta", "Ta", "Ta", "Ta", "Ta", "Ta", "Ta", "Ta", "Ta", "Ta", "Ta", "Ta", "Ta", "Ta", "Ta", "Ta", "Ta", "Ta", "Ta", "Ta", "Ta", "Ta", "Ta", "Ta", "Ta", "Ta", "Ta", "Ta", "Ta", "Ta", "Ta", "Ta", "Ta", "Ta"], "cell": [[13.2208, 0.0, 0.0], [0.0, 13.2208, 0.0], [0.0, 0.0, 13.2208]], "positions": [[0.000457, 0.001355, 0.004553], [1.700571, 1.701469, 1.704666], [0.000457, 0.001355, 3.307668], [1.64785, 1.648748, 4.949637], [0.000457, 0.001355, 6.614953], [1.64785, 1.648748, 8.280268], [0.000457, 0.001355, 9.922237], [1.700571, 1.701469, 11.525239], [0.000457, 3.304471, 0.004553], [1.64785, 4.94644, 1.651945], [0.000457, 3.312226, 3.315423], [1.651819, 4.963544, 4.966742], [0.000457, 3.302835, 6.614953], [1.651819, 4.963544, 8.263164], [0.000457, 3.312226, 9.914482], [1.64785, 4.94644, 11.57796], [0.000457, 6.611755, 0.004553], [1.64785, 8.277071, 1.651945], [0.000457, 6.611755, 3.306032], [1.651819, 8.259966, 4.966742], [0.000457, 6.611755, 6.614953], [1.651819, 8.259966, 8.263164], [0.000457, 6.611755, 9.923873], [1.64785, 8.277071, 11.57796], [0.000457, 9.91904, 0.004553], [1.700571, 11.522042, 1.704666], [0.000457, 9.911285, 3.315423], [1.64785, 11.574763, 4.949637], [0.000457, 9.920676, 6.614953], [1.64785, 11.574763, 8.280268], [0.000457, 9.911285, 9.914482], [1.700571, 11.522042, 11.525239], [3.303573, 0.001355, 0.004553], [4.945542, 1.648748, 1.651945], [3.311328, 0.001355, 3.315423], [4.962646, 1.652717, 4.966742], [3.301937, 0.001355, 6.614953], [4.962646, 1.652717, 8.263164], [3.311328, 0.001355, 9.914482], [4.945542, 1.648748, 11.57796], [3.311328, 3.312226, 0.004553], [4.962646, 4.963544, 1.655915], [3.325941, 3.326839, 3.330037], [4.959486, 4.960384, 4.963582], [3.299854, 3.300753, 6.614953], [4.959486, 4.960384, 8.266324], [3.325941, 3.326839, 9.899869], [4.962646, 4.963544, 11.573991], [3.301937, 6.611755, 0.004553], [4.962646, 8.259966, 1.655915], [3.299854, 6.611755, 3.30395], [4.959486, 8.263126, 4.963582], [3.304829, 6.611755, 6.614953], [4.959486, 8.263126, 8.266324], [3.299854, 6.611755, 9.925956], [4.962646, 8.259966, 11.573991], [3.311328, 9.911285, 0.004553], [4.945542, 11.574763, 1.651945], [3.325941, 9.896672, 3.330037], [4.962646, 11.570793, 4.966742], [3.299854, 9.922758, 6.614953], [4.962646, 11.570793, 8.263164], [3.325941, 9.896672, 9.899869], [4.945542, 11.574763, 11.57796], [6.610857, 0.001355, 0.004553], [8.276173, 1.648748, 1.651945], [6.610857, 0.001355, 3.306032], [8.259068, 1.652717, 4.966742], [6.610857, 0.001355, 6.614953], [8.259068, 1.652717, 8.263164], [6.610857, 0.001355, 9.923873], [8.276173, 1.648748, 11.57796], [6.610857, 3.302835, 0.004553], [8.259068, 4.963544, 1.655915], [6.610857, 3.300753, 3.30395], [8.262228, 4.960384, 4.963582], [6.610857, 3.305727, 6.614953], [8.262228, 4.960384, 8.266324], [6.610857, 3.300753, 9.925956], [8.259068, 4.963544, 11.573991], [6.610857, 6.611755, 0.004553], [8.259068, 8.259966, 1.655915], [6.610857, 6.611755, 3.308925], [8.262228, 8.263126, 4.963582], [6.610857, 6.611755, 6.614953], [8.262228, 8.263126, 8.266324], [6.610857, 6.611755, 9.920981], [8.259068, 8.259966, 11.573991], [6.610857, 9.920676, 0.004553], [8.276173, 11.574763, 1.651945], [6.610857, 9.922758, 3.30395], [8.259068, 11.570793, 4.966742], [6.610857, 9.917784, 6.614953], [8.259068, 11.570793, 8.263164], [6.610857, 9.922758, 9.925956], [8.276173, 11.574763, 11.57796], [9.918142, 0.001355, 0.004553], [11.521144, 1.701469, 1.704666], [9.910387, 0.001355, 3.315423], [11.573865, 1.648748, 4.949637], [9.919778, 0.001355, 6.614953], [11.573865, 1.648748, 8.280268], [9.910387, 0.001355, 9.914482], [11.521144, 1.701469, 11.525239], [9.910387, 3.312226, 0.004553], [11.573865, 4.94644, 1.651945], [9.895773, 3.326839, 3.330037], [11.569895, 4.963544, 4.966742], [9.92186, 3.300753, 6.614953], [11.569895, 4.963544, 8.263164], [9.895773, 3.326839, 9.899869], [11.573865, 4.94644, 11.57796], [9.919778, 6.611755, 0.004553], [11.573865, 8.277071, 1.651945], [9.92186, 6.611755, 3.30395], [11.569895, 8.259966, 4.966742], [9.916885, 6.611755, 6.614953], [11.569895, 8.259966, 8.263164], [9.92186, 6.611755, 9.925956], [11.573865, 8.277071, 11.57796], [9.910387, 9.911285, 0.004553], [11.521144, 11.522042, 1.704666], [9.895773, 9.896672, 3.330037], [11.573865, 11.574763, 4.949637], [9.92186, 9.922758, 6.614953], [11.573865, 11.574763, 8.280268], [9.895773, 9.896672, 9.899869], [11.521144, 11.522042, 11.525239]]}, "relaxed_by_dft_angstrom": {"symbols": ["Sn", "Ta", "Ta", "Ta", "Ta", "Ta", "Ta", "Ta", "Ta", "Ta", "Ta", "Ta", "Ta", "Ta", "Ta", "Ta", "Ta", "Ta", "Ta", "Ta", "Ta", "Ta", "Ta", "Ta", "Ta", "Ta", "Ta", "Ta", "Ta", "Ta", "Ta", "Ta", "Ta", "Ta", "Ta", "Ta", "Ta", "Ta", "Ta", "Ta", "Ta", "Ta", "Ta", "Ta", "Ta", "Ta", "Ta", "Ta", "Ta", "Ta", "Ta", "Ta", "Ta", "Ta", "Ta", "Ta", "Ta", "Ta", "Ta", "Ta", "Ta", "Ta", "Ta", "Ta", "Ta", "Ta", "Ta", "Ta", "Ta", "Ta", "Ta", "Ta", "Ta", "Ta", "Ta", "Ta", "Ta", "Ta", "Ta", "Ta", "Ta", "Ta", "Ta", "Ta", "Ta", "Ta", "Ta", "Ta", "Ta", "Ta", "Ta", "Ta", "Ta", "Ta", "Ta", "Ta", "Ta", "Ta", "Ta", "Ta", "Ta", "Ta", "Ta", "Ta", "Ta", "Ta", "Ta", "Ta", "Ta", "Ta", "Ta", "Ta", "Ta", "Ta", "Ta", "Ta", "Ta", "Ta", "Ta", "Ta", "Ta", "Ta", "Ta", "Ta", "Ta", "Ta", "Ta", "Ta"], "cell": [[13.2208, 0.0, 0.0], [0.0, 13.2208, 0.0], [0.0, 0.0, 13.2208]], "positions": [[0.000457, 0.001355, 0.004553], [1.702734, 1.703632, 1.70683], [0.000457, 0.001355, 3.316498], [1.649702, 1.6506, 4.957045], [0.000457, 0.001355, 6.614953], [1.649702, 1.6506, 8.27286], [0.000457, 0.001355, 9.913408], [1.702734, 1.703632, 11.523076], [0.000457, 3.3133, 0.004553], [1.649702, 4.953848, 1.653798], [0.000457, 3.309171, 3.312369], [1.649716, 4.961831, 4.965029], [0.000457, 3.305473, 6.614953], [1.649716, 4.961831, 8.264877], [0.000457, 3.309171, 9.917537], [1.649702, 4.953848, 11.576108], [0.000457, 6.611755, 0.004553], [1.649702, 8.269663, 1.653798], [0.000457, 6.611755, 3.30867], [1.649716, 8.261679, 4.965029], [0.000457, 6.611755, 6.614953], [1.649716, 8.261679, 8.264877], [0.000457, 6.611755, 9.921235], [1.649702, 8.269663, 11.576108], [0.000457, 9.91021, 0.004553], [1.702734, 11.519879, 1.70683], [0.000457, 9.914339, 3.312369], [1.649702, 11.57291, 4.957045], [0.000457, 9.918038, 6.614953], [1.649702, 11.57291, 8.27286], [0.000457, 9.914339, 9.917537], [1.702734, 11.519879, 11.523076], [3.312402, 0.001355, 0.004553], [4.95295, 1.6506, 1.653798], [3.308273, 0.001355, 3.312369], [4.960933, 1.650614, 4.965029], [3.304575, 0.001355, 6.614953], [4.960933, 1.650614, 8.264877], [3.308273, 0.001355, 9.917537], [4.95295, 1.6506, 11.576108], [3.308273, 3.309171, 0.004553], [4.960933, 4.961831, 1.653811], [3.324497, 3.325395, 3.328593], [4.958745, 4.959643, 4.962841], [3.297026, 3.297924, 6.614953], [4.958745, 4.959643, 8.267065], [3.324497, 3.325395, 9.901313], [4.960933, 4.961831, 11.576094], [3.304575, 6.611755, 0.004553], [4.960933, 8.261679, 1.653811], [3.297026, 6.611755, 3.301122], [4.958745, 8.263867, 4.962841], [3.313036, 6.611755, 6.614953], [4.958745, 8.263867, 8.267065], [3.297026, 6.611755, 9.928784], [4.960933, 8.261679, 11.576094], [3.308273, 9.914339, 0.004553], [4.95295, 11.57291, 1.653798], [3.324497, 9.898115, 3.328593], [4.960933, 11.572897, 4.965029], [3.297026, 9.925586, 6.614953], [4.960933, 11.572897, 8.264877], [3.324497, 9.898115, 9.901313], [4.95295, 11.57291, 11.576108], [6.610857, 0.001355, 0.004553], [8.268765, 1.6506, 1.653798], [6.610857, 0.001355, 3.30867], [8.260781, 1.650614, 4.965029], [6.610857, 0.001355, 6.614953], [8.260781, 1.650614, 8.264877], [6.610857, 0.001355, 9.921235], [8.268765, 1.6506, 11.576108], [6.610857, 3.305473, 0.004553], [8.260781, 4.961831, 1.653811], [6.610857, 3.297924, 3.301122], [8.262969, 4.959643, 4.962841], [6.610857, 3.313934, 6.614953], [8.262969, 4.959643, 8.267065], [6.610857, 3.297924, 9.928784], [8.260781, 4.961831, 11.576094], [6.610857, 6.611755, 0.004553], [8.260781, 8.261679, 1.653811], [6.610857, 6.611755, 3.317131], [8.262969, 8.263867, 4.962841], [6.610857, 6.611755, 6.614953], [8.262969, 8.263867, 8.267065], [6.610857, 6.611755, 9.912774], [8.260781, 8.261679, 11.576094], [6.610857, 9.918038, 0.004553], [8.268765, 11.57291, 1.653798], [6.610857, 9.925586, 3.301122], [8.260781, 11.572897, 4.965029], [6.610857, 9.909577, 6.614953], [8.260781, 11.572897, 8.264877], [6.610857, 9.925586, 9.928784], [8.268765, 11.57291, 11.576108], [9.909312, 0.001355, 0.004553], [11.51898, 1.703632, 1.70683], [9.913441, 0.001355, 3.312369], [11.572012, 1.6506, 4.957045], [9.91714, 0.001355, 6.614953], [11.572012, 1.6506, 8.27286], [9.913441, 0.001355, 9.917537], [11.51898, 1.703632, 11.523076], [9.913441, 3.309171, 0.004553], [11.572012, 4.953848, 1.653798], [9.897217, 3.325395, 3.328593], [11.571999, 4.961831, 4.965029], [9.924688, 3.297924, 6.614953], [11.571999, 4.961831, 8.264877], [9.897217, 3.325395, 9.901313], [11.572012, 4.953848, 11.576108], [9.91714, 6.611755, 0.004553], [11.572012, 8.269663, 1.653798], [9.924688, 6.611755, 3.301122], [11.571999, 8.261679, 4.965029], [9.908679, 6.611755, 6.614953], [11.571999, 8.261679, 8.264877], [9.924688, 6.611755, 9.928784], [11.572012, 8.269663, 11.576108], [9.913441, 9.914339, 0.004553], [11.51898, 11.519879, 1.70683], [9.897217, 9.898115, 3.328593], [11.572012, 11.57291, 4.957045], [9.924688, 9.925586, 6.614953], [11.572012, 11.57291, 8.27286], [9.897217, 9.898115, 9.901313], [11.51898, 11.519879, 11.523076]]}}, {"cell": "clean Σ11(332) tilt boundary", "k_mesh": [4, 6, 1], "energy_eV": -795537.3763485311, "stress_GPa": [[-1.1712, 0.0, -0.0], [0.0, -0.2354, -0.0], [-0.0, -0.0, 0.5971]], "total_site_moment_bohr_magnetons": 0.0, "start_made_by": "relaxation in the learned potential PET-OMat", "start_angstrom": {"symbols": ["Ta", "Ta", "Ta", "Ta", "Ta", "Ta", "Ta", "Ta", "Ta", "Ta", "Ta", "Ta", "Ta", "Ta", "Ta", "Ta", "Ta", "Ta", "Ta", "Ta", "Ta", "Ta", "Ta", "Ta", "Ta", "Ta", "Ta", "Ta", "Ta", "Ta", "Ta", "Ta", "Ta", "Ta", "Ta", "Ta", "Ta", "Ta", "Ta", "Ta", "Ta", "Ta", "Ta", "Ta", "Ta", "Ta", "Ta", "Ta", "Ta", "Ta", "Ta", "Ta", "Ta", "Ta", "Ta", "Ta", "Ta", "Ta", "Ta", "Ta", "Ta", "Ta", "Ta", "Ta", "Ta", "Ta", "Ta", "Ta", "Ta", "Ta", "Ta", "Ta", "Ta", "Ta", "Ta", "Ta", "Ta", "Ta", "Ta", "Ta"], "cell": [[9.348517, -0.0, 0.0], [0.0, 5.481054, 0.0], [0.0, 0.0, 28.438871]], "positions": [[5.85317, 3.288017, 21.998238], [8.190299, 1.697845, 22.157247], [5.85317, 0.303761, 23.309575], [8.190299, 4.204985, 23.75922], [5.85317, 2.772866, 24.645534], [8.190299, 1.244891, 25.220324], [5.85317, 5.255271, 26.006333], [8.190299, 3.755041, 26.669525], [5.85317, 2.259734, 27.398179], [8.190299, 0.774273, 28.089296], [1.178911, 4.753083, 0.368578], [3.51604, 3.267622, 1.059695], [1.178911, 1.772315, 1.788349], [3.51604, 0.272085, 2.45154], [1.178911, 4.282465, 3.23755], [3.51604, 2.75449, 3.81234], [1.178911, 1.322371, 4.698653], [3.51604, 5.223596, 5.148298], [1.178911, 3.829511, 6.300626], [3.51604, 2.239339, 6.459635], [5.85317, 0.54749, 20.679071], [3.51604, 4.438372, 20.520062], [5.85317, 3.044288, 19.367734], [3.51604, 1.464458, 18.918089], [5.85317, 0.032339, 18.031776], [3.51604, 3.985418, 17.456985], [5.85317, 2.514744, 16.670976], [3.51604, 1.014514, 16.007784], [5.85317, 5.000261, 15.27913], [3.51604, 3.5148, 14.588013], [5.85317, 2.012556, 13.86986], [3.51604, 0.527095, 13.178743], [5.85317, 4.512842, 12.450089], [3.51604, 3.012612, 11.786898], [5.85317, 1.541938, 11.000888], [3.51604, 5.495017, 10.426098], [5.85317, 4.062898, 9.539785], [3.51604, 2.483068, 9.09014], [5.85317, 1.088984, 7.937812], [3.51604, 4.979866, 7.778803], [1.178911, 3.288017, 21.998238], [3.51604, 1.697845, 22.157247], [1.178911, 0.303761, 23.309575], [3.51604, 4.204985, 23.75922], [1.178911, 2.772866, 24.645534], [3.51604, 1.244891, 25.220324], [1.178911, 5.255271, 26.006333], [3.51604, 3.755041, 26.669525], [1.178911, 2.259734, 27.398179], [3.51604, 0.774273, 28.089296], [5.85317, 4.753083, 0.368578], [8.190299, 3.267622, 1.059695], [5.85317, 1.772315, 1.788349], [8.190299, 0.272085, 2.45154], [5.85317, 4.282465, 3.23755], [8.190299, 2.75449, 3.81234], [5.85317, 1.322371, 4.698653], [8.190299, 5.223596, 5.148298], [5.85317, 3.829511, 6.300626], [8.190299, 2.239339, 6.459635], [1.178911, 0.54749, 20.679071], [8.190299, 4.438372, 20.520062], [1.178911, 3.044288, 19.367734], [8.190299, 1.464458, 18.918089], [1.178911, 0.032339, 18.031776], [8.190299, 3.985418, 17.456985], [1.178911, 2.514744, 16.670976], [8.190299, 1.014514, 16.007784], [1.178911, 5.000261, 15.27913], [8.190299, 3.5148, 14.588013], [1.178911, 2.012556, 13.86986], [8.190299, 0.527095, 13.178743], [1.178911, 4.512842, 12.450089], [8.190299, 3.012612, 11.786898], [1.178911, 1.541938, 11.000888], [8.190299, 5.495017, 10.426098], [1.178911, 4.062898, 9.539785], [8.190299, 2.483068, 9.09014], [1.178911, 1.088984, 7.937812], [8.190299, 4.979866, 7.778803]]}, "relaxed_by_dft_angstrom": {"symbols": ["Ta", "Ta", "Ta", "Ta", "Ta", "Ta", "Ta", "Ta", "Ta", "Ta", "Ta", "Ta", "Ta", "Ta", "Ta", "Ta", "Ta", "Ta", "Ta", "Ta", "Ta", "Ta", "Ta", "Ta", "Ta", "Ta", "Ta", "Ta", "Ta", "Ta", "Ta", "Ta", "Ta", "Ta", "Ta", "Ta", "Ta", "Ta", "Ta", "Ta", "Ta", "Ta", "Ta", "Ta", "Ta", "Ta", "Ta", "Ta", "Ta", "Ta", "Ta", "Ta", "Ta", "Ta", "Ta", "Ta", "Ta", "Ta", "Ta", "Ta", "Ta", "Ta", "Ta", "Ta", "Ta", "Ta", "Ta", "Ta", "Ta", "Ta", "Ta", "Ta", "Ta", "Ta", "Ta", "Ta", "Ta", "Ta", "Ta", "Ta"], "cell": [[9.348517, 0.0, 0.0], [0.0, 5.481054, 0.0], [0.0, 0.0, 28.438871]], "positions": [[5.85317, 3.276907, 22.007312], [8.190299, 1.690925, 22.125969], [5.85317, 0.286751, 23.280063], [8.190299, 4.209502, 23.778379], [5.85317, 2.76092, 24.634595], [8.190299, 1.24872, 25.24678], [5.85317, 5.25203, 25.992654], [8.190299, 3.761861, 26.69059], [5.85317, 2.259478, 27.392755], [8.190299, 0.776285, 28.102519], [1.178911, 4.751072, 0.355355], [3.51604, 3.267878, 1.065118], [1.178911, 1.765496, 1.767283], [3.51604, 0.275326, 2.46522], [1.178911, 4.278636, 3.211094], [3.51604, 2.766436, 3.823278], [1.178911, 1.317854, 4.679494], [3.51604, 5.240605, 5.17781], [1.178911, 3.836431, 6.331905], [3.51604, 2.250449, 6.450561], [5.85317, 0.53638, 20.669997], [3.51604, 4.431452, 20.55134], [5.85317, 3.027278, 19.397246], [3.51604, 1.468975, 18.89893], [5.85317, 0.020393, 18.042714], [3.51604, 3.989247, 17.430529], [5.85317, 2.511503, 16.684655], [3.51604, 1.021334, 15.986719], [5.85317, 5.000005, 15.284554], [3.51604, 3.516812, 14.57479], [5.85317, 2.010545, 13.883083], [3.51604, 0.527351, 13.17332], [5.85317, 4.506023, 12.471155], [3.51604, 3.015853, 11.773218], [5.85317, 1.538109, 11.027344], [3.51604, 5.506963, 10.41516], [5.85317, 4.058381, 9.558944], [3.51604, 2.500078, 9.060628], [5.85317, 1.095904, 7.906533], [3.51604, 4.990976, 7.787877], [1.178911, 3.276907, 22.007312], [3.51604, 1.690925, 22.125969], [1.178911, 0.286751, 23.280063], [3.51604, 4.209502, 23.778379], [1.178911, 2.76092, 24.634595], [3.51604, 1.24872, 25.24678], [1.178911, 5.25203, 25.992654], [3.51604, 3.761861, 26.69059], [1.178911, 2.259478, 27.392755], [3.51604, 0.776285, 28.102519], [5.85317, 4.751072, 0.355355], [8.190299, 3.267878, 1.065118], [5.85317, 1.765496, 1.767283], [8.190299, 0.275326, 2.46522], [5.85317, 4.278636, 3.211094], [8.190299, 2.766436, 3.823278], [5.85317, 1.317854, 4.679494], [8.190299, 5.240605, 5.17781], [5.85317, 3.836431, 6.331905], [8.190299, 2.250449, 6.450561], [1.178911, 0.53638, 20.669997], [8.190299, 4.431452, 20.55134], [1.178911, 3.027278, 19.397246], [8.190299, 1.468975, 18.89893], [1.178911, 0.020393, 18.042714], [8.190299, 3.989247, 17.430529], [1.178911, 2.511503, 16.684655], [8.190299, 1.021334, 15.986719], [1.178911, 5.000005, 15.284554], [8.190299, 3.516812, 14.57479], [1.178911, 2.010545, 13.883083], [8.190299, 0.527351, 13.17332], [1.178911, 4.506023, 12.471155], [8.190299, 3.015853, 11.773218], [1.178911, 1.538109, 11.027344], [8.190299, 5.506963, 10.41516], [1.178911, 4.058381, 9.558944], [8.190299, 2.500078, 9.060628], [1.178911, 1.095904, 7.906533], [8.190299, 4.990976, 7.787877]]}}, {"cell": "Σ11(332) tilt boundary with one Sn", "site": "in place of one Ta, with the grains slid, 12 neighbours at 2.73–3.18 Å and the next at 4.42", "energy_from_the_grain_eV": -0.358, "k_mesh": [4, 6, 1], "energy_eV": -791632.384734951, "stress_GPa": [[-1.3054, -0.0, -0.0], [-0.0, -0.3505, -0.2114], [-0.0, -0.2114, 0.1413]], "total_site_moment_bohr_magnetons": 0.0, "start_made_by": "relaxation in the learned potential PET-OMat", "start_angstrom": {"symbols": ["Ta", "Ta", "Ta", "Ta", "Ta", "Ta", "Ta", "Ta", "Ta", "Ta", "Ta", "Ta", "Ta", "Ta", "Ta", "Ta", "Ta", "Ta", "Ta", "Ta", "Ta", "Ta", "Ta", "Ta", "Ta", "Ta", "Ta", "Ta", "Ta", "Ta", "Ta", "Ta", "Ta", "Ta", "Ta", "Ta", "Ta", "Ta", "Ta", "Ta", "Ta", "Ta", "Ta", "Ta", "Ta", "Ta", "Ta", "Ta", "Ta", "Ta", "Ta", "Ta", "Ta", "Ta", "Ta", "Ta", "Ta", "Sn", "Ta", "Ta", "Ta", "Ta", "Ta", "Ta", "Ta", "Ta", "Ta", "Ta", "Ta", "Ta", "Ta", "Ta", "Ta", "Ta", "Ta", "Ta", "Ta", "Ta", "Ta", "Ta"], "cell": [[9.348517, 0.0, 0.0], [0.0, 5.481054, 0.0], [0.0, 0.0, 28.438871]], "positions": [[5.855462, 2.940152, 21.859823], [8.193998, 1.381742, 22.323233], [5.854284, -0.077026, 23.167997], [8.193998, 3.910356, 23.824631], [5.854578, 2.411744, 24.553779], [8.193998, 0.932127, 25.263958], [5.850289, 4.904129, 25.951946], [8.193998, 3.427511, 26.665918], [5.847798, 1.925348, 27.368299], [8.193998, 0.433255, 28.02133], [1.176245, 4.422825, 0.360533], [3.519739, 2.912623, 1.015285], [1.178408, 1.443271, 1.803058], [3.519739, -0.088747, 2.385261], [1.185112, 3.948225, 3.290747], [3.519739, 2.42058, 3.70335], [1.20735, 1.093126, 4.961331], [3.519739, 5.014993, 5.03099], [1.1855, 3.919406, 6.673456], [3.519739, 2.374376, 6.304928], [5.856344, 0.465672, 20.531999], [3.519739, 4.35797, 20.852185], [5.856648, 3.316877, 19.252935], [3.519739, 1.748031, 19.164069], [5.856507, 0.389442, 17.927433], [3.519739, 4.295248, 17.512687], [5.855574, 2.867241, 16.606072], [3.519739, 1.333732, 16.035152], [5.854603, 5.348381, 15.248416], [3.519739, 3.845107, 14.586467], [5.855364, 2.352198, 13.876943], [3.519739, 0.868282, 13.169404], [5.851001, 4.838998, 12.481106], [3.519739, 3.366571, 11.745071], [5.849056, 1.866468, 11.077363], [3.519739, 5.866201, 10.346472], [5.86556, 4.37175, 9.626833], [3.519739, 2.881075, 8.955735], [5.862201, 1.415583, 8.126936], [3.519739, 5.35141, 7.636773], [1.184017, 2.940152, 21.859823], [3.519739, 1.383015, 22.325808], [1.185195, -0.077026, 23.167997], [3.519739, 3.911849, 23.831681], [1.184901, 2.411744, 24.553779], [3.519739, 0.934024, 25.273204], [1.189189, 4.904129, 25.951946], [3.519739, 3.428109, 26.686069], [1.191681, 1.925348, 27.368299], [3.519739, 0.428736, 28.082548], [5.863234, 4.422825, 0.360533], [8.193998, 2.894394, 0.995602], [5.861071, 1.443271, 1.803058], [8.193998, -0.120696, 2.276901], [5.854367, 3.948225, 3.290747], [8.193998, 2.322015, 3.664979], [5.832129, 1.093126, 4.961331], [8.193998, 4.925407, 5.019282], [5.853979, 3.919406, 6.673456], [8.193998, 2.295393, 6.324123], [1.183135, 0.465672, 20.531999], [8.193998, 4.35673, 20.850802], [1.182831, 3.316877, 19.252935], [8.193998, 1.747185, 19.16479], [1.182972, 0.389442, 17.927433], [8.193998, 4.294199, 17.513551], [1.183904, 2.867241, 16.606072], [8.193998, 1.333057, 16.036833], [1.184876, 5.348381, 15.248416], [8.193998, 3.844508, 14.592666], [1.184115, 2.352198, 13.876943], [8.193998, 0.866896, 13.176675], [1.188478, 4.838998, 12.481106], [8.193998, 3.36753, 11.76148], [1.190422, 1.866468, 11.077363], [8.193998, 5.872687, 10.401428], [1.173919, 4.37175, 9.626833], [8.193998, 2.867189, 8.964233], [1.177278, 1.415583, 8.126936], [8.193998, 5.326087, 7.72708]]}, "relaxed_by_dft_angstrom": {"symbols": ["Ta", "Ta", "Ta", "Ta", "Ta", "Ta", "Ta", "Ta", "Ta", "Ta", "Ta", "Ta", "Ta", "Ta", "Ta", "Ta", "Ta", "Ta", "Ta", "Ta", "Ta", "Ta", "Ta", "Ta", "Ta", "Ta", "Ta", "Ta", "Ta", "Ta", "Ta", "Ta", "Ta", "Ta", "Ta", "Ta", "Ta", "Ta", "Ta", "Ta", "Ta", "Ta", "Ta", "Ta", "Ta", "Ta", "Ta", "Ta", "Ta", "Ta", "Ta", "Ta", "Ta", "Ta", "Ta", "Ta", "Ta", "Sn", "Ta", "Ta", "Ta", "Ta", "Ta", "Ta", "Ta", "Ta", "Ta", "Ta", "Ta", "Ta", "Ta", "Ta", "Ta", "Ta", "Ta", "Ta", "Ta", "Ta", "Ta", "Ta"], "cell": [[9.348517, 0.0, 0.0], [0.0, 5.481054, 0.0], [0.0, 0.0, 28.438871]], "positions": [[5.854747, 2.955874, 21.838676], [8.193998, 1.402739, 22.375391], [5.853658, -0.050345, 23.193971], [8.193998, 3.920728, 23.819101], [5.854139, 2.434539, 24.556903], [8.193998, 0.94746, 25.252507], [5.852601, 4.919749, 25.964358], [8.193998, 3.429221, 26.65744], [5.849517, 1.9261, 27.361146], [8.193998, 0.444269, 28.020832], [1.184156, 4.424555, 0.357225], [3.519739, 2.917602, 1.028332], [1.177234, 1.452432, 1.793631], [3.519739, -0.077505, 2.38434], [1.182418, 3.954336, 3.30496], [3.519739, 2.441122, 3.709854], [1.185775, 1.084881, 4.969391], [3.519739, 5.05549, 5.014946], [1.180938, 3.912278, 6.641917], [3.519739, 2.385159, 6.316004], [5.856985, 0.481184, 20.55195], [3.519739, 4.379301, 20.780039], [5.856856, 3.299726, 19.232794], [3.519739, 1.714818, 19.16779], [5.8564, 0.352454, 17.946156], [3.519739, 4.268069, 17.516994], [5.85602, 2.834966, 16.617137], [3.519739, 1.321325, 16.026498], [5.854782, 5.333566, 15.261572], [3.519739, 3.8478, 14.576739], [5.855535, 2.350093, 13.874176], [3.519739, 0.870817, 13.160408], [5.856065, 4.847609, 12.465584], [3.519739, 3.365237, 11.752302], [5.852189, 1.862259, 11.063615], [3.519739, 5.856502, 10.354531], [5.857437, 4.369583, 9.621973], [3.519739, 2.854036, 8.977423], [5.864456, 1.402694, 8.181884], [3.519739, 5.341529, 7.637087], [1.184731, 2.955874, 21.838676], [3.519739, 1.408017, 22.375027], [1.185821, -0.050345, 23.193971], [3.519739, 3.926305, 23.831822], [1.18534, 2.434539, 24.556903], [3.519739, 0.946342, 25.266921], [1.186877, 4.919749, 25.964358], [3.519739, 3.435459, 26.67837], [1.189962, 1.9261, 27.361146], [3.519739, 0.439554, 28.083358], [5.855322, 4.424555, 0.357225], [8.193998, 2.912772, 1.003567], [5.862245, 1.452432, 1.793631], [8.193998, -0.113325, 2.291508], [5.857061, 3.954336, 3.30496], [8.193998, 2.313808, 3.661019], [5.853703, 1.084881, 4.969391], [8.193998, 4.901219, 4.985776], [5.858541, 3.912278, 6.641917], [8.193998, 2.285423, 6.333499], [1.182494, 0.481184, 20.55195], [8.193998, 4.376764, 20.783208], [1.182623, 3.299726, 19.232794], [8.193998, 1.713254, 19.167347], [1.183079, 0.352454, 17.946156], [8.193998, 4.267068, 17.517086], [1.183459, 2.834966, 16.617137], [8.193998, 1.316026, 16.024861], [1.184697, 5.333566, 15.261572], [8.193998, 3.84387, 14.587395], [1.183943, 2.350093, 13.874176], [8.193998, 0.875202, 13.17018], [1.183414, 4.847609, 12.465584], [8.193998, 3.363161, 11.761404], [1.187289, 1.862259, 11.063615], [8.193998, 5.864273, 10.397256], [1.182042, 4.369583, 9.621973], [8.193998, 2.860372, 8.976674], [1.175022, 1.402694, 8.181884], [8.193998, 5.320026, 7.683772]]}}, {"cell": "Σ11(332) tilt boundary with one Sn", "site": "in place of one Ta, with the grains slid, 14 neighbours at 2.90–3.50 Å and the next at 4.19", "energy_from_the_grain_eV": 0.133, "k_mesh": [4, 6, 1], "energy_eV": -791631.8907472711, "stress_GPa": [[-1.6252, -0.0, -0.0], [-0.0, -0.4727, 0.4987], [-0.0, 0.4987, 0.0262]], "total_site_moment_bohr_magnetons": 0.0, "start_made_by": "relaxation in the learned potential PET-OMat", "start_angstrom": {"symbols": ["Ta", "Ta", "Ta", "Ta", "Ta", "Ta", "Ta", "Ta", "Ta", "Ta", "Ta", "Ta", "Sn", "Ta", "Ta", "Ta", "Ta", "Ta", "Ta", "Ta", "Ta", "Ta", "Ta", "Ta", "Ta", "Ta", "Ta", "Ta", "Ta", "Ta", "Ta", "Ta", "Ta", "Ta", "Ta", "Ta", "Ta", "Ta", "Ta", "Ta", "Ta", "Ta", "Ta", "Ta", "Ta", "Ta", "Ta", "Ta", "Ta", "Ta", "Ta", "Ta", "Ta", "Ta", "Ta", "Ta", "Ta", "Ta", "Ta", "Ta", "Ta", "Ta", "Ta", "Ta", "Ta", "Ta", "Ta", "Ta", "Ta", "Ta", "Ta", "Ta", "Ta", "Ta", "Ta", "Ta", "Ta", "Ta", "Ta", "Ta"], "cell": [[9.348517, 0.0, 0.0], [0.0, 5.481054, 0.0], [0.0, 0.0, 28.438871]], "positions": [[5.856869, 2.557528, 21.751837], [8.193972, 1.060392, 22.367327], [5.856869, -0.439552, 23.098127], [8.189236, 3.578459, 23.837118], [5.856869, 2.06159, 24.519204], [8.195959, 0.596957, 25.255769], [5.856869, 4.57111, 25.919493], [8.199239, 3.085802, 26.650168], [5.856869, 1.614664, 27.394376], [8.170429, 0.073406, 27.993764], [1.18261, 4.103159, 0.390668], [3.592221, 2.563839, 0.911368], [1.18261, 1.306755, 1.925489], [3.473958, -0.457433, 2.233757], [1.18261, 3.865577, 3.748261], [3.508838, 2.21068, 3.60384], [1.18261, 1.205453, 5.234583], [3.585962, 5.137475, 4.893551], [1.18261, 4.234031, 6.799694], [3.504767, 2.688468, 6.197403], [5.856869, 0.071784, 20.380874], [3.518934, 4.02514, 20.978646], [5.856869, 3.076195, 19.088393], [3.519746, 1.513667, 19.460282], [5.856869, 0.56404, 17.766797], [3.519639, 4.470004, 17.830428], [5.856869, 3.257765, 16.448351], [3.519639, 1.675206, 16.201798], [5.856869, 5.741467, 15.132063], [3.519499, 4.167963, 14.637911], [5.856869, 2.723187, 13.799107], [3.520046, 1.20085, 13.192254], [5.856869, 5.197964, 12.445535], [3.519487, 3.707598, 11.743043], [5.856869, 2.20174, 11.057137], [3.519376, 6.211072, 10.329218], [5.856869, 4.694093, 9.642351], [3.524143, 3.223408, 8.910326], [5.856869, 1.722205, 8.170847], [3.522035, 5.698406, 7.562627], [1.18261, 2.557659, 21.75492], [3.519765, 1.060392, 22.367327], [1.18261, -0.441983, 23.102701], [3.524501, 3.578459, 23.837118], [1.18261, 2.062988, 24.517387], [3.517779, 0.596957, 25.255769], [1.18261, 4.567149, 25.946957], [3.514498, 3.085802, 26.650168], [1.18261, 1.593476, 27.33949], [3.543308, 0.073406, 27.993764], [5.856869, 4.141413, 0.369568], [8.121516, 2.563839, 0.911368], [5.856869, 1.076323, 1.971834], [8.239779, -0.457433, 2.233757], [5.856869, 3.732642, 3.448911], [8.204899, 2.21068, 3.60384], [5.856869, 1.286083, 5.243965], [8.127775, 5.137475, 4.893551], [5.856869, 4.235236, 6.782549], [8.208971, 2.688468, 6.197403], [1.18261, 0.072299, 20.383587], [8.194803, 4.02514, 20.978646], [1.18261, 3.076709, 19.089875], [8.193991, 1.513667, 19.460282], [1.18261, 0.563892, 17.76871], [8.194098, 4.470004, 17.830428], [1.18261, 3.2573, 16.448975], [8.194099, 1.675206, 16.201798], [1.18261, 5.741213, 15.133419], [8.194239, 4.167963, 14.637911], [1.18261, 2.722364, 13.799085], [8.193691, 1.20085, 13.192254], [1.18261, 5.197937, 12.445769], [8.194251, 3.707598, 11.743043], [1.18261, 2.200428, 11.056955], [8.194361, 6.211072, 10.329218], [1.18261, 4.687984, 9.644207], [8.189594, 3.223408, 8.910326], [1.18261, 1.713774, 8.163525], [8.191702, 5.698406, 7.562627]]}, "relaxed_by_dft_angstrom": {"symbols": ["Ta", "Ta", "Ta", "Ta", "Ta", "Ta", "Ta", "Ta", "Ta", "Ta", "Ta", "Ta", "Sn", "Ta", "Ta", "Ta", "Ta", "Ta", "Ta", "Ta", "Ta", "Ta", "Ta", "Ta", "Ta", "Ta", "Ta", "Ta", "Ta", "Ta", "Ta", "Ta", "Ta", "Ta", "Ta", "Ta", "Ta", "Ta", "Ta", "Ta", "Ta", "Ta", "Ta", "Ta", "Ta", "Ta", "Ta", "Ta", "Ta", "Ta", "Ta", "Ta", "Ta", "Ta", "Ta", "Ta", "Ta", "Ta", "Ta", "Ta", "Ta", "Ta", "Ta", "Ta", "Ta", "Ta", "Ta", "Ta", "Ta", "Ta", "Ta", "Ta", "Ta", "Ta", "Ta", "Ta", "Ta", "Ta", "Ta", "Ta"], "cell": [[9.348517, 0.0, 0.0], [0.0, 5.481054, 0.0], [0.0, 0.0, 28.438871]], "positions": [[5.856869, 2.565181, 21.724709], [8.193975, 1.078613, 22.418551], [5.856869, -0.417492, 23.122537], [8.187671, 3.584289, 23.828331], [5.856869, 2.077708, 24.515538], [8.193877, 0.608269, 25.242659], [5.856869, 4.572366, 25.917302], [8.197557, 3.105471, 26.642269], [5.856869, 1.619463, 27.376434], [8.173228, 0.118051, 28.014074], [1.18261, 4.120459, 0.369949], [3.593086, 2.627605, 0.942478], [1.18261, 1.310828, 1.867777], [3.492343, -0.421761, 2.251775], [1.18261, 3.845294, 3.726092], [3.508106, 2.210985, 3.615134], [1.18261, 1.155512, 5.218652], [3.580593, 5.097862, 4.859802], [1.18261, 4.196208, 6.782939], [3.5095, 2.651612, 6.211463], [5.856869, 0.067279, 20.372913], [3.52022, 4.035444, 20.96927], [5.856869, 3.06089, 19.028093], [3.519674, 1.503783, 19.49602], [5.856869, 0.544811, 17.750777], [3.519118, 4.446243, 17.846791], [5.856869, 3.254305, 16.423269], [3.519031, 1.667422, 16.262935], [5.856869, 5.731622, 15.150184], [3.518682, 4.172232, 14.634093], [5.856869, 2.714892, 13.796423], [3.517996, 1.202866, 13.175042], [5.856869, 5.198023, 12.438875], [3.518356, 3.703263, 11.739173], [5.856869, 2.197481, 11.038918], [3.516149, 6.189082, 10.335037], [5.856869, 4.686835, 9.645233], [3.522936, 3.193075, 8.937762], [5.856869, 1.691187, 8.220054], [3.52577, 5.662989, 7.55074], [1.18261, 2.566347, 21.731439], [3.519762, 1.078613, 22.418551], [1.18261, -0.419711, 23.129241], [3.526066, 3.584289, 23.828331], [1.18261, 2.088173, 24.503757], [3.519861, 0.608269, 25.242659], [1.18261, 4.590527, 25.945332], [3.516181, 3.105471, 26.642269], [1.18261, 1.630897, 27.292432], [3.54051, 0.118051, 28.014074], [5.856869, 4.175147, 0.355397], [8.120651, 2.627605, 0.942478], [5.856869, 1.155057, 1.930858], [8.221394, -0.421761, 2.251775], [5.856869, 3.769201, 3.453374], [8.205632, 2.210985, 3.615134], [5.856869, 1.280084, 5.267334], [8.133145, 5.097862, 4.859802], [5.856869, 4.211764, 6.792259], [8.204237, 2.651612, 6.211463], [1.18261, 0.06546, 20.378047], [8.193517, 4.035444, 20.96927], [1.18261, 3.06741, 19.032749], [8.194064, 1.503783, 19.49602], [1.18261, 0.550893, 17.759597], [8.194619, 4.446243, 17.846791], [1.18261, 3.252444, 16.426246], [8.194707, 1.667422, 16.262935], [1.18261, 5.728172, 15.154886], [8.195055, 4.172232, 14.634093], [1.18261, 2.713573, 13.797833], [8.195741, 1.202866, 13.175042], [1.18261, 5.194819, 12.439152], [8.195381, 3.703263, 11.739173], [1.18261, 2.197613, 11.037358], [8.197588, 6.189082, 10.335037], [1.18261, 4.676269, 9.636393], [8.190801, 3.193075, 8.937762], [1.18261, 1.676576, 8.209625], [8.187967, 5.662989, 7.55074]]}}, {"cell": "clean Σ5(310) tilt boundary", "k_mesh": [3, 3, 2], "energy_eV": -1073966.1591123475, "stress_GPa": [[4.445, -0.6152, -0.0], [-0.6152, 2.4712, -0.0], [-0.0, -0.0, -0.3537]], "total_site_moment_bohr_magnetons": 0.0, "start_made_by": "relaxation in the learned potential PET-OMat", "start_angstrom": {"symbols": ["Ta", "Ta", "Ta", "Ta", "Ta", "Ta", "Ta", "Ta", "Ta", "Ta", "Ta", "Ta", "Ta", "Ta", "Ta", "Ta", "Ta", "Ta", "Ta", "Ta", "Ta", "Ta", "Ta", "Ta", "Ta", "Ta", "Ta", "Ta", "Ta", "Ta", "Ta", "Ta", "Ta", "Ta", "Ta", "Ta", "Ta", "Ta", "Ta", "Ta", "Ta", "Ta", "Ta", "Ta", "Ta", "Ta", "Ta", "Ta", "Ta", "Ta", "Ta", "Ta", "Ta", "Ta", "Ta", "Ta", "Ta", "Ta", "Ta", "Ta", "Ta", "Ta", "Ta", "Ta", "Ta", "Ta", "Ta", "Ta", "Ta", "Ta", "Ta", "Ta", "Ta", "Ta", "Ta", "Ta", "Ta", "Ta", "Ta", "Ta", "Ta", "Ta", "Ta", "Ta", "Ta", "Ta", "Ta", "Ta", "Ta", "Ta", "Ta", "Ta", "Ta", "Ta", "Ta", "Ta", "Ta", "Ta", "Ta", "Ta", "Ta", "Ta", "Ta", "Ta", "Ta", "Ta", "Ta", "Ta"], "cell": [[9.9156, 0.0, 0.0], [0.0, 10.45196, 0.0], [0.0, 0.0, 19.384134]], "positions": [[1.905677, 3.169323, 15.113275], [3.270764, 1.072866, 16.340495], [3.306898, 4.195458, 17.277204], [1.675744, 2.128927, 18.342843], [9.922451, 0.007897, 19.390489], [3.295758, 3.112848, 1.054], [1.664604, 1.046316, 2.11964], [1.700738, 4.168909, 3.056348], [3.065825, 2.072451, 4.283569], [1.079377, 0.556333, 13.975636], [4.097064, 3.685856, 12.748415], [2.480598, 1.582468, 11.811707], [2.502044, 4.741917, 10.746067], [0.833151, 2.620887, 9.698422], [2.469458, 0.499858, 8.650776], [2.490904, 3.659306, 7.585136], [0.874438, 1.555919, 6.648428], [3.892125, 4.685441, 5.421208], [3.558277, 8.395303, 15.113275], [4.923364, 6.298846, 16.340495], [4.959498, 9.421438, 17.277204], [3.328344, 7.354907, 18.342843], [1.659451, 5.233877, 19.390489], [4.948358, 8.338828, 1.054], [3.317204, 6.272296, 2.11964], [3.353338, 9.394889, 3.056348], [4.718425, 7.298431, 4.283569], [2.731977, 5.782313, 13.975636], [5.749664, 8.911836, 12.748415], [4.133198, 6.808448, 11.811707], [4.154644, 9.967897, 10.746067], [2.485751, 7.846867, 9.698422], [4.122058, 5.725838, 8.650776], [4.143504, 8.885286, 7.585136], [2.527038, 6.781899, 6.648428], [5.544725, 9.911421, 5.421208], [5.210877, 3.169323, 15.113275], [6.575964, 1.072866, 16.340495], [6.612098, 4.195458, 17.277204], [4.980944, 2.128927, 18.342843], [3.312051, 0.007897, 19.390489], [6.600958, 3.112848, 1.054], [4.969804, 1.046316, 2.11964], [5.005938, 4.168909, 3.056348], [6.371025, 2.072451, 4.283569], [4.384577, 0.556333, 13.975636], [7.402264, 3.685856, 12.748415], [5.785798, 1.582468, 11.811707], [5.807244, 4.741917, 10.746067], [4.138351, 2.620887, 9.698422], [5.774658, 0.499858, 8.650776], [5.796104, 3.659306, 7.585136], [4.179638, 1.555919, 6.648428], [7.197325, 4.685441, 5.421208], [6.863477, 8.395303, 15.113275], [8.228564, 6.298846, 16.340495], [8.264698, 9.421438, 17.277204], [6.633544, 7.354907, 18.342843], [4.964651, 5.233877, 19.390489], [8.253558, 8.338828, 1.054], [6.622404, 6.272296, 2.11964], [6.658538, 9.394889, 3.056348], [8.023625, 7.298431, 4.283569], [6.037177, 5.782313, 13.975636], [9.054864, 8.911836, 12.748415], [7.438398, 6.808448, 11.811707], [7.459844, 9.967897, 10.746067], [5.790951, 7.846867, 9.698422], [7.427258, 5.725838, 8.650776], [7.448704, 8.885286, 7.585136], [5.832238, 6.781899, 6.648428], [8.849925, 9.911421, 5.421208], [8.516077, 3.169323, 15.113275], [9.881164, 1.072866, 16.340495], [9.917298, 4.195458, 17.277204], [8.286144, 2.128927, 18.342843], [6.617251, 0.007897, 19.390489], [9.906158, 3.112848, 1.054], [8.275004, 1.046316, 2.11964], [8.311138, 4.168909, 3.056348], [9.676225, 2.072451, 4.283569], [7.689777, 0.556333, 13.975636], [0.791864, 3.685856, 12.748415], [9.090998, 1.582468, 11.811707], [9.112444, 4.741917, 10.746067], [7.443551, 2.620887, 9.698422], [9.079858, 0.499858, 8.650776], [9.101304, 3.659306, 7.585136], [7.484838, 1.555919, 6.648428], [0.586925, 4.685441, 5.421208], [0.253077, 8.395303, 15.113275], [1.618164, 6.298846, 16.340495], [1.654298, 9.421438, 17.277204], [0.023144, 7.354907, 18.342843], [8.269851, 5.233877, 19.390489], [1.643158, 8.338828, 1.054], [9.927604, 6.272296, 2.11964], [0.048138, 9.394889, 3.056348], [1.413225, 7.298431, 4.283569], [9.342377, 5.782313, 13.975636], [2.444464, 8.911836, 12.748415], [0.827998, 6.808448, 11.811707], [0.849444, 9.967897, 10.746067], [9.096151, 7.846867, 9.698422], [0.816858, 5.725838, 8.650776], [0.838304, 8.885286, 7.585136], [9.137438, 6.781899, 6.648428], [2.239525, 9.911421, 5.421208]]}, "relaxed_by_dft_angstrom": {"symbols": ["Ta", "Ta", "Ta", "Ta", "Ta", "Ta", "Ta", "Ta", "Ta", "Ta", "Ta", "Ta", "Ta", "Ta", "Ta", "Ta", "Ta", "Ta", "Ta", "Ta", "Ta", "Ta", "Ta", "Ta", "Ta", "Ta", "Ta", "Ta", "Ta", "Ta", "Ta", "Ta", "Ta", "Ta", "Ta", "Ta", "Ta", "Ta", "Ta", "Ta", "Ta", "Ta", "Ta", "Ta", "Ta", "Ta", "Ta", "Ta", "Ta", "Ta", "Ta", "Ta", "Ta", "Ta", "Ta", "Ta", "Ta", "Ta", "Ta", "Ta", "Ta", "Ta", "Ta", "Ta", "Ta", "Ta", "Ta", "Ta", "Ta", "Ta", "Ta", "Ta", "Ta", "Ta", "Ta", "Ta", "Ta", "Ta", "Ta", "Ta", "Ta", "Ta", "Ta", "Ta", "Ta", "Ta", "Ta", "Ta", "Ta", "Ta", "Ta", "Ta", "Ta", "Ta", "Ta", "Ta", "Ta", "Ta", "Ta", "Ta", "Ta", "Ta", "Ta", "Ta", "Ta", "Ta", "Ta", "Ta"], "cell": [[9.9156, 0.0, 0.0], [0.0, 10.45196, 0.0], [0.0, 0.0, 19.384134]], "positions": [[1.894236, 3.07881, 15.076923], [3.283706, 1.064273, 16.367725], [3.313852, 4.16955, 17.258926], [1.668382, 2.124021, 18.364263], [9.922451, 0.007897, 19.390489], [3.30312, 3.117753, 1.03258], [1.65765, 1.072225, 2.137918], [1.687796, 4.177501, 3.029118], [3.077266, 2.162964, 4.31992], [1.067936, 0.46582, 14.011987], [4.110006, 3.677263, 12.721185], [2.487552, 1.55656, 11.829985], [2.494682, 4.737011, 10.724647], [0.833151, 2.620887, 9.698422], [2.47682, 0.504763, 8.672196], [2.48395, 3.685215, 7.566859], [0.861496, 1.564511, 6.675658], [3.903566, 4.775954, 5.384856], [3.546836, 8.30479, 15.076923], [4.936306, 6.290253, 16.367725], [4.966452, 9.39553, 17.258926], [3.320982, 7.350001, 18.364263], [1.659451, 5.233877, 19.390489], [4.95572, 8.343733, 1.03258], [3.31025, 6.298205, 2.137918], [3.340396, 9.403481, 3.029118], [4.729866, 7.388944, 4.31992], [2.720536, 5.6918, 14.011987], [5.762606, 8.903243, 12.721185], [4.140152, 6.78254, 11.829985], [4.147282, 9.962991, 10.724647], [2.485751, 7.846867, 9.698422], [4.12942, 5.730743, 8.672196], [4.13655, 8.911195, 7.566859], [2.514096, 6.790491, 6.675658], [5.556166, 10.001934, 5.384856], [5.199436, 3.07881, 15.076923], [6.588906, 1.064273, 16.367725], [6.619052, 4.16955, 17.258926], [4.973582, 2.124021, 18.364263], [3.312051, 0.007897, 19.390489], [6.60832, 3.117753, 1.03258], [4.96285, 1.072225, 2.137918], [4.992996, 4.177501, 3.029118], [6.382466, 2.162964, 4.31992], [4.373136, 0.46582, 14.011987], [7.415206, 3.677263, 12.721185], [5.792752, 1.55656, 11.829985], [5.799882, 4.737011, 10.724647], [4.138351, 2.620887, 9.698422], [5.78202, 0.504763, 8.672196], [5.78915, 3.685215, 7.566859], [4.166696, 1.564511, 6.675658], [7.208766, 4.775954, 5.384856], [6.852036, 8.30479, 15.076923], [8.241506, 6.290253, 16.367725], [8.271652, 9.39553, 17.258926], [6.626182, 7.350001, 18.364263], [4.964651, 5.233877, 19.390489], [8.26092, 8.343733, 1.03258], [6.61545, 6.298205, 2.137918], [6.645596, 9.403481, 3.029118], [8.035066, 7.388944, 4.31992], [6.025736, 5.6918, 14.011987], [9.067806, 8.903243, 12.721185], [7.445352, 6.78254, 11.829985], [7.452482, 9.962991, 10.724647], [5.790951, 7.846867, 9.698422], [7.43462, 5.730743, 8.672196], [7.44175, 8.911195, 7.566859], [5.819296, 6.790491, 6.675658], [8.861366, 10.001934, 5.384856], [8.504636, 3.07881, 15.076923], [9.894106, 1.064273, 16.367725], [9.924252, 4.16955, 17.258926], [8.278782, 2.124021, 18.364263], [6.617251, 0.007897, 19.390489], [9.91352, 3.117753, 1.03258], [8.26805, 1.072225, 2.137918], [8.298196, 4.177501, 3.029118], [9.687666, 2.162964, 4.31992], [7.678336, 0.46582, 14.011987], [0.804806, 3.677263, 12.721185], [9.097952, 1.55656, 11.829985], [9.105082, 4.737011, 10.724647], [7.443551, 2.620887, 9.698422], [9.08722, 0.504763, 8.672196], [9.09435, 3.685215, 7.566859], [7.471896, 1.564511, 6.675658], [0.598366, 4.775954, 5.384856], [0.241636, 8.30479, 15.076923], [1.631106, 6.290253, 16.367725], [1.661252, 9.39553, 17.258926], [0.015782, 7.350001, 18.364263], [8.269851, 5.233877, 19.390489], [1.65052, 8.343733, 1.03258], [9.92065, 6.298205, 2.137918], [0.035196, 9.403481, 3.029118], [1.424666, 7.388944, 4.31992], [9.330936, 5.6918, 14.011987], [2.457406, 8.903243, 12.721185], [0.834952, 6.78254, 11.829985], [0.842082, 9.962991, 10.724647], [9.096151, 7.846867, 9.698422], [0.82422, 5.730743, 8.672196], [0.83135, 8.911195, 7.566859], [9.124496, 6.790491, 6.675658], [2.250966, 10.001934, 5.384856]]}}, {"cell": "Σ5(310) tilt boundary with one Sn", "site": "in place of one Ta, 0.2 Å from site 2, 13 neighbours at 2.80–3.82 Å and the next at 4.46", "energy_from_the_grain_eV": -0.33, "k_mesh": [3, 3, 2], "energy_eV": -1070061.1409971581, "stress_GPa": [[3.5633, -0.3725, 0.3797], [-0.3725, 1.6942, 0.0849], [0.3797, 0.0849, -0.6462]], "total_site_moment_bohr_magnetons": 0.0, "start_made_by": "relaxation in the learned potential PET-OMat", "start_angstrom": {"symbols": ["Ta", "Ta", "Ta", "Ta", "Ta", "Ta", "Ta", "Ta", "Ta", "Ta", "Ta", "Ta", "Ta", "Ta", "Ta", "Ta", "Sn", "Ta", "Ta", "Ta", "Ta", "Ta", "Ta", "Ta", "Ta", "Ta", "Ta", "Ta", "Ta", "Ta", "Ta", "Ta", "Ta", "Ta", "Ta", "Ta", "Ta", "Ta", "Ta", "Ta", "Ta", "Ta", "Ta", "Ta", "Ta", "Ta", "Ta", "Ta", "Ta", "Ta", "Ta", "Ta", "Ta", "Ta", "Ta", "Ta", "Ta", "Ta", "Ta", "Ta", "Ta", "Ta", "Ta", "Ta", "Ta", "Ta", "Ta", "Ta", "Ta", "Ta", "Ta", "Ta", "Ta", "Ta", "Ta", "Ta", "Ta", "Ta", "Ta", "Ta", "Ta", "Ta", "Ta", "Ta", "Ta", "Ta", "Ta", "Ta", "Ta", "Ta", "Ta", "Ta", "Ta", "Ta", "Ta", "Ta", "Ta", "Ta", "Ta", "Ta", "Ta", "Ta", "Ta", "Ta", "Ta", "Ta", "Ta", "Ta"], "cell": [[9.9156, 0.0, 0.0], [0.0, 10.45196, 0.0], [0.0, 0.0, 19.384134]], "positions": [[1.907405, 3.072427, 15.082734], [3.291535, 1.062546, 16.379089], [3.320061, 4.170711, 17.267529], [1.676809, 2.127112, 18.362773], [9.932954, 0.008646, 19.385852], [3.32079, 3.120411, 1.0504], [1.655288, 1.092628, 2.143462], [1.713603, 4.14496, 3.073747], [3.341088, 2.119286, 4.205241], [1.069686, 0.465632, 14.022651], [4.094817, 3.670557, 12.724065], [2.464265, 1.553106, 11.826186], [2.472116, 4.721212, 10.719441], [0.811499, 2.61147, 9.714279], [2.509917, 0.45481, 8.76787], [2.455438, 3.730526, 7.557789], [0.801299, 1.497628, 6.725788], [3.849502, 4.828118, 5.373048], [3.555174, 8.302524, 15.087515], [4.942164, 6.287995, 16.37638], [4.975719, 9.393275, 17.26307], [3.329112, 7.34826, 18.369134], [1.670194, 5.234788, 19.390757], [4.977094, 8.339142, 1.029962], [3.319629, 6.284191, 2.15084], [3.351904, 9.436966, 2.991922], [4.631359, 7.486866, 4.361626], [2.725271, 5.683993, 14.02475], [5.75188, 8.894582, 12.742657], [4.126348, 6.768909, 11.83728], [4.144695, 9.944017, 10.763453], [2.472795, 7.847506, 9.714334], [4.130657, 5.740504, 8.675767], [4.150475, 8.899139, 7.574318], [2.49226, 6.815163, 6.706282], [5.501053, 10.110132, 5.369391], [5.191868, 3.086568, 15.081892], [6.591737, 1.065719, 16.365699], [6.625356, 4.169186, 17.259683], [4.983914, 2.127918, 18.361455], [3.317484, 0.008584, 19.38398], [6.61786, 3.126611, 1.017106], [5.023968, 1.062632, 2.112457], [5.022129, 4.179876, 3.052776], [6.51113, 2.153728, 4.26715], [4.349022, 0.476934, 14.016714], [7.401895, 3.673376, 12.731691], [5.777985, 1.555248, 11.84845], [5.781167, 4.731255, 10.732048], [4.116894, 2.625519, 9.700351], [5.766391, 0.51082, 8.68453], [5.758299, 3.690044, 7.558373], [4.107545, 1.57597, 6.719728], [7.309348, 4.745189, 5.43093], [6.858826, 8.301779, 15.088124], [8.248182, 6.287556, 16.378042], [8.278664, 9.396309, 17.260456], [6.633449, 7.350417, 18.37073], [4.970133, 5.238437, 19.39847], [8.268722, 8.336836, 1.036946], [6.604413, 6.315878, 2.152779], [6.672188, 9.37276, 3.061806], [8.141291, 7.351465, 4.300218], [6.018737, 5.694792, 14.019737], [9.055597, 8.887008, 12.748987], [7.436305, 6.770196, 11.837308], [7.418683, 9.942996, 10.76659], [5.776997, 7.835379, 9.705192], [7.395458, 5.745404, 8.680633], [7.415248, 8.935141, 7.557911], [5.825363, 6.784312, 6.642288], [8.816515, 10.021424, 5.328076], [8.503541, 3.081109, 15.082289], [9.898748, 1.064767, 16.367712], [9.935662, 4.167318, 17.259516], [8.289846, 2.127177, 18.353177], [6.631044, 0.00463, 19.381107], [9.94185, 3.12197, 1.034312], [8.290009, 1.064058, 2.113304], [8.280159, 4.209288, 2.992717], [9.714417, 2.252877, 4.220324], [7.67963, 0.469929, 14.02108], [0.79076, 3.674878, 12.741534], [9.086306, 1.550563, 11.834642], [9.093929, 4.721726, 10.728359], [7.411285, 2.624849, 9.718488], [9.008407, 0.470296, 8.774625], [9.062472, 3.736196, 7.611458], [7.473031, 1.579077, 6.699444], [0.472328, 4.903049, 5.341847], [0.246112, 8.301585, 15.088972], [1.640169, 6.287942, 16.3737], [1.66868, 9.394381, 17.262492], [0.024421, 7.34917, 18.366459], [8.280726, 5.234733, 19.383246], [1.65357, 8.338407, 1.022276], [9.952958, 6.290516, 2.132866], [0.048461, 9.413555, 3.019099], [1.455278, 7.418906, 4.322106], [9.321813, 5.692851, 14.021093], [2.444627, 8.884817, 12.749211], [0.825316, 6.768986, 11.844454], [0.829957, 9.943808, 10.758649], [9.081994, 7.856464, 9.707686], [0.812229, 5.7311, 8.693371], [0.821806, 8.949337, 7.584407], [9.116693, 6.840903, 6.726438], [2.366073, 9.926918, 5.402489]]}, "relaxed_by_dft_angstrom": {"symbols": ["Ta", "Ta", "Ta", "Ta", "Ta", "Ta", "Ta", "Ta", "Ta", "Ta", "Ta", "Ta", "Ta", "Ta", "Ta", "Ta", "Sn", "Ta", "Ta", "Ta", "Ta", "Ta", "Ta", "Ta", "Ta", "Ta", "Ta", "Ta", "Ta", "Ta", "Ta", "Ta", "Ta", "Ta", "Ta", "Ta", "Ta", "Ta", "Ta", "Ta", "Ta", "Ta", "Ta", "Ta", "Ta", "Ta", "Ta", "Ta", "Ta", "Ta", "Ta", "Ta", "Ta", "Ta", "Ta", "Ta", "Ta", "Ta", "Ta", "Ta", "Ta", "Ta", "Ta", "Ta", "Ta", "Ta", "Ta", "Ta", "Ta", "Ta", "Ta", "Ta", "Ta", "Ta", "Ta", "Ta", "Ta", "Ta", "Ta", "Ta", "Ta", "Ta", "Ta", "Ta", "Ta", "Ta", "Ta", "Ta", "Ta", "Ta", "Ta", "Ta", "Ta", "Ta", "Ta", "Ta", "Ta", "Ta", "Ta", "Ta", "Ta", "Ta", "Ta", "Ta", "Ta", "Ta", "Ta", "Ta"], "cell": [[9.9156, 0.0, 0.0], [0.0, 10.45196, 0.0], [0.0, 0.0, 19.384134]], "positions": [[2.015647, 3.027317, 15.080849], [3.336286, 1.061921, 16.424522], [3.330795, 4.218936, 17.285651], [1.706259, 2.158676, 18.380554], [9.966693, 0.046448, 19.40139], [3.362653, 3.147934, 1.078459], [1.690997, 1.129727, 2.154168], [1.778176, 4.179269, 3.111484], [3.457101, 2.11016, 4.170688], [1.050762, 0.480322, 14.000442], [4.088291, 3.625913, 12.702654], [2.403493, 1.564554, 11.800305], [2.434802, 4.696829, 10.722372], [0.774403, 2.582061, 9.708819], [2.468696, 0.413681, 8.759126], [2.380687, 3.701031, 7.514518], [0.767665, 1.429901, 6.726624], [3.756356, 4.848768, 5.363346], [3.507185, 8.313497, 15.09189], [4.964155, 6.312514, 16.361691], [5.029656, 9.394333, 17.235532], [3.356288, 7.380771, 18.347711], [1.714254, 5.253609, 19.386865], [5.0185, 8.370906, 1.033795], [3.370462, 6.298409, 2.129059], [3.385842, 9.500492, 2.988232], [4.595653, 7.500098, 4.332929], [2.813308, 5.631579, 14.036834], [5.696943, 8.896003, 12.80943], [4.106328, 6.760779, 11.826174], [4.13324, 9.91743, 10.787968], [2.440881, 7.803529, 9.718603], [4.09935, 5.704588, 8.652555], [4.138401, 8.85393, 7.601525], [2.448947, 6.834071, 6.715241], [5.463004, 10.099272, 5.399704], [5.115111, 3.144179, 15.121833], [6.591217, 1.094389, 16.335487], [6.634441, 4.195703, 17.271246], [5.031654, 2.159352, 18.362118], [3.359487, 0.032587, 19.380294], [6.650889, 3.14843, 1.03355], [5.085162, 1.076072, 2.089953], [5.096601, 4.223687, 3.105182], [6.638455, 2.091178, 4.202025], [4.196875, 0.533442, 13.980236], [7.374309, 3.65279, 12.70896], [5.762405, 1.525012, 11.856678], [5.749245, 4.697796, 10.706528], [4.070699, 2.599158, 9.689453], [5.720091, 0.480642, 8.690673], [5.693485, 3.659366, 7.520829], [4.024932, 1.551526, 6.727627], [7.343264, 4.67071, 5.439855], [6.98198, 8.244152, 15.08251], [8.296771, 6.276748, 16.43163], [8.282646, 9.445792, 17.28641], [6.658014, 7.380903, 18.37638], [5.008616, 5.273753, 19.40347], [8.300361, 8.367304, 1.062559], [6.622241, 6.354149, 2.155833], [6.706725, 9.39994, 3.110607], [8.269794, 7.321808, 4.246977], [6.0338, 5.68689, 14.004784], [9.065075, 8.841203, 12.722226], [7.369769, 6.779348, 11.805069], [7.37363, 9.921484, 10.783199], [5.746125, 7.808535, 9.710481], [7.335666, 5.706425, 8.662518], [7.360058, 8.908015, 7.56806], [5.808364, 6.749513, 6.604869], [8.718916, 10.031562, 5.313231], [8.462106, 3.096657, 15.082646], [9.918452, 1.091109, 16.36866], [9.99172, 4.168501, 17.239732], [8.31658, 2.161259, 18.349146], [6.672009, 0.029106, 19.382302], [9.998061, 3.150347, 1.055342], [8.354853, 1.067473, 2.123632], [8.320561, 4.276931, 2.982355], [9.681663, 2.30705, 4.268059], [7.773038, 0.405822, 14.03836], [0.732858, 3.682819, 12.810026], [9.064214, 1.544721, 11.830241], [9.073999, 4.699328, 10.732699], [7.383408, 2.588288, 9.707431], [8.968357, 0.417432, 8.763688], [9.046989, 3.691878, 7.610663], [7.413769, 1.577008, 6.713951], [0.415674, 4.965519, 5.331934], [0.148997, 8.376849, 15.139335], [1.636779, 6.319232, 16.339134], [1.678734, 9.422006, 17.269339], [0.071276, 7.383266, 18.365195], [8.321409, 5.256226, 19.382272], [1.686685, 8.378905, 1.027692], [10.018306, 6.305874, 2.099346], [0.116212, 9.437994, 3.050014], [1.546834, 7.375722, 4.255834], [9.156444, 5.763095, 13.981865], [2.412679, 8.869651, 12.734819], [0.820418, 6.724623, 11.85877], [0.802384, 9.922056, 10.749167], [9.052616, 7.820577, 9.709358], [0.780909, 5.689063, 8.68425], [0.772767, 8.912968, 7.581244], [9.026798, 6.815011, 6.756487], [2.411335, 9.87397, 5.435597]]}}, {"cell": "Σ5(310) tilt boundary with one Sn", "site": "in place of one Ta, 0.1 Å from site 3, 14 neighbours at 2.87–3.91 Å and the next at 4.52", "energy_from_the_grain_eV": -0.083, "k_mesh": [3, 3, 2], "energy_eV": -1070060.8914212545, "stress_GPa": [[3.8424, -0.5301, 0.1575], [-0.5301, 1.9585, -0.1219], [0.1575, -0.1219, -0.7666]], "total_site_moment_bohr_magnetons": 0.0, "start_made_by": "relaxation in the learned potential PET-OMat", "start_angstrom": {"symbols": ["Ta", "Ta", "Ta", "Ta", "Ta", "Ta", "Ta", "Ta", "Ta", "Ta", "Ta", "Ta", "Ta", "Ta", "Ta", "Ta", "Ta", "Ta", "Ta", "Ta", "Ta", "Ta", "Ta", "Ta", "Ta", "Ta", "Ta", "Ta", "Ta", "Ta", "Ta", "Ta", "Ta", "Ta", "Ta", "Ta", "Ta", "Ta", "Ta", "Ta", "Ta", "Ta", "Ta", "Ta", "Ta", "Ta", "Ta", "Ta", "Ta", "Ta", "Ta", "Ta", "Ta", "Ta", "Ta", "Ta", "Ta", "Ta", "Ta", "Ta", "Ta", "Ta", "Ta", "Ta", "Ta", "Sn", "Ta", "Ta", "Ta", "Ta", "Ta", "Ta", "Ta", "Ta", "Ta", "Ta", "Ta", "Ta", "Ta", "Ta", "Ta", "Ta", "Ta", "Ta", "Ta", "Ta", "Ta", "Ta", "Ta", "Ta", "Ta", "Ta", "Ta", "Ta", "Ta", "Ta", "Ta", "Ta", "Ta", "Ta", "Ta", "Ta", "Ta", "Ta", "Ta", "Ta", "Ta", "Ta"], "cell": [[9.9156, 0.0, 0.0], [0.0, 10.45196, 0.0], [0.0, 0.0, 19.384134]], "positions": [[1.827171, 3.12967, 15.104724], [3.269823, 1.108175, 16.362085], [3.30695, 4.184041, 17.265804], [1.656525, 2.150464, 18.36477], [9.911198, 0.029075, 19.39848], [3.289456, 3.137261, 1.035661], [1.650856, 1.092987, 2.142742], [1.684604, 4.1945, 3.030726], [3.07412, 2.175638, 4.327382], [1.096812, 0.464777, 14.035811], [4.106417, 3.664265, 12.746754], [2.510194, 1.525616, 11.844274], [2.518609, 4.728157, 10.730117], [0.869887, 2.575815, 9.689428], [2.491128, 0.488142, 8.674219], [2.499269, 3.668056, 7.559887], [0.868, 1.560016, 6.673289], [3.959462, 4.746265, 5.404053], [3.531196, 8.340936, 15.10015], [4.90478, 6.323673, 16.405114], [4.926013, 9.437869, 17.297698], [3.30057, 7.37156, 18.38796], [1.643088, 5.254619, 19.401685], [4.943326, 8.361254, 1.047161], [3.293189, 6.322972, 2.149962], [3.334499, 9.412199, 3.035343], [4.735127, 7.393257, 4.332788], [2.711381, 5.726959, 14.006408], [5.765997, 8.879992, 12.735427], [4.177606, 6.752364, 11.831641], [4.164034, 9.934806, 10.737189], [2.500506, 7.822427, 9.710886], [4.137609, 5.712882, 8.664864], [4.134703, 8.898398, 7.551546], [2.529141, 6.762912, 6.648366], [5.572039, 10.0021, 5.388081], [5.254344, 3.061932, 15.068012], [6.586569, 1.075538, 16.403107], [6.609988, 4.20341, 17.257667], [4.957717, 2.152399, 18.377403], [3.296066, 0.032277, 19.405714], [6.600784, 3.138275, 1.035158], [4.952701, 1.090973, 2.147563], [4.983914, 4.197138, 3.01957], [6.359919, 2.190958, 4.334554], [4.421405, 0.428916, 14.050267], [7.426375, 3.70138, 12.713357], [5.807937, 1.546609, 11.843419], [5.762635, 4.647909, 10.687928], [4.13662, 2.579624, 9.703145], [5.796894, 0.479425, 8.678279], [5.815799, 3.673387, 7.584325], [4.185532, 1.560244, 6.676382], [7.209865, 4.772582, 5.382968], [6.70954, 8.397066, 15.18439], [8.218239, 6.334281, 16.344785], [8.267242, 9.416374, 17.276554], [6.617252, 7.374623, 18.37492], [4.952455, 5.251522, 19.402268], [8.249404, 8.361372, 1.038562], [6.607082, 6.316918, 2.142709], [6.639557, 9.418633, 3.030309], [8.030074, 7.405007, 4.325383], [6.011523, 5.645916, 14.10693], [9.088492, 8.952898, 12.750379], [7.520425, 6.711022, 11.789892], [7.467468, 9.941951, 10.723341], [5.764773, 7.850501, 9.645741], [7.452397, 5.725847, 8.681253], [7.454331, 8.903209, 7.560723], [5.835792, 6.779587, 6.6886], [8.878165, 10.000197, 5.386217], [8.490197, 3.074134, 15.071431], [9.887552, 1.084165, 16.374159], [9.898758, 4.207802, 17.259004], [8.272633, 2.151768, 18.377683], [6.607036, 0.034714, 19.413356], [9.904054, 3.138752, 1.03655], [8.255559, 1.096164, 2.146584], [8.292598, 4.194098, 3.027971], [9.681835, 2.183656, 4.327041], [7.653384, 0.474496, 14.03148], [0.816524, 3.651875, 12.705151], [9.094619, 1.534204, 11.832598], [9.178612, 4.647179, 10.664463], [7.45279, 2.595088, 9.693329], [9.096227, 0.482111, 8.675012], [9.104683, 3.678163, 7.574417], [7.484703, 1.555894, 6.669996], [0.606236, 4.775225, 5.388372], [0.239113, 8.297716, 15.089426], [1.63216, 6.303023, 16.380709], [1.646306, 9.425743, 17.265744], [-0.006725, 7.369738, 18.366249], [8.258478, 5.254459, 19.398189], [1.63757, 8.363385, 1.040003], [9.910939, 6.315843, 2.141651], [0.028309, 9.427378, 3.023257], [1.383902, 7.42221, 4.333291], [9.434179, 5.622444, 14.087086], [2.458707, 8.857281, 12.72018], [0.821767, 6.777609, 11.8242], [0.854328, 9.943789, 10.735096], [9.174931, 7.862656, 9.618542], [0.85466, 5.714289, 8.657256], [0.857487, 8.896445, 7.540335], [9.122297, 6.77442, 6.678594], [2.268021, 10.009245, 5.392982]]}, "relaxed_by_dft_angstrom": {"symbols": ["Ta", "Ta", "Ta", "Ta", "Ta", "Ta", "Ta", "Ta", "Ta", "Ta", "Ta", "Ta", "Ta", "Ta", "Ta", "Ta", "Ta", "Ta", "Ta", "Ta", "Ta", "Ta", "Ta", "Ta", "Ta", "Ta", "Ta", "Ta", "Ta", "Ta", "Ta", "Ta", "Ta", "Ta", "Ta", "Ta", "Ta", "Ta", "Ta", "Ta", "Ta", "Ta", "Ta", "Ta", "Ta", "Ta", "Ta", "Ta", "Ta", "Ta", "Ta", "Ta", "Ta", "Ta", "Ta", "Ta", "Ta", "Ta", "Ta", "Ta", "Ta", "Ta", "Ta", "Ta", "Ta", "Sn", "Ta", "Ta", "Ta", "Ta", "Ta", "Ta", "Ta", "Ta", "Ta", "Ta", "Ta", "Ta", "Ta", "Ta", "Ta", "Ta", "Ta", "Ta", "Ta", "Ta", "Ta", "Ta", "Ta", "Ta", "Ta", "Ta", "Ta", "Ta", "Ta", "Ta", "Ta", "Ta", "Ta", "Ta", "Ta", "Ta", "Ta", "Ta", "Ta", "Ta", "Ta", "Ta"], "cell": [[9.9156, 0.0, 0.0], [0.0, 10.45196, 0.0], [0.0, 0.0, 19.384134]], "positions": [[1.739838, 3.163817, 15.119618], [3.23255, 1.093022, 16.319324], [3.31839, 4.155062, 17.248947], [1.658957, 2.134333, 18.347646], [9.909774, 0.008793, 19.394919], [3.296857, 3.119569, 1.024657], [1.677297, 1.047008, 2.125423], [1.671365, 4.198167, 2.987515], [2.982804, 2.2108, 4.328738], [1.095317, 0.4612, 14.031911], [4.096802, 3.696802, 12.784482], [2.533873, 1.538919, 11.863032], [2.534923, 4.748726, 10.739981], [0.880514, 2.588789, 9.689232], [2.504362, 0.50837, 8.672094], [2.533416, 3.665789, 7.581215], [0.844827, 1.594935, 6.706303], [3.960859, 4.739062, 5.417417], [3.49473, 8.365749, 15.147271], [4.898391, 6.297028, 16.403273], [4.895715, 9.439194, 17.331487], [3.299496, 7.353074, 18.396072], [1.639744, 5.240321, 19.405009], [4.925395, 8.335406, 1.057379], [3.302093, 6.307989, 2.152898], [3.359085, 9.38215, 3.090923], [4.855317, 7.318162, 4.290096], [2.60797, 5.792931, 13.96184], [5.790358, 8.89843, 12.712524], [4.175969, 6.776256, 11.835805], [4.167143, 9.956594, 10.730833], [2.497869, 7.847487, 9.702936], [4.135547, 5.731204, 8.6734], [4.11016, 8.935568, 7.534438], [2.536974, 6.77219, 6.656518], [5.705351, 9.94209, 5.419223], [5.346849, 3.016282, 15.058239], [6.593276, 1.026732, 16.41548], [6.611806, 4.193702, 17.267614], [4.94598, 2.134637, 18.369533], [3.293493, 0.017298, 19.412493], [6.605182, 3.117819, 1.051187], [4.925831, 1.087957, 2.167951], [4.977944, 4.185374, 3.029755], [6.372037, 2.185892, 4.339289], [4.463781, 0.423498, 14.032971], [7.431979, 3.68293, 12.707483], [5.781371, 1.58583, 11.822527], [5.758439, 4.668404, 10.69648], [4.135041, 2.600897, 9.700325], [5.788505, 0.500831, 8.661016], [5.802974, 3.673541, 7.583401], [4.211599, 1.54582, 6.626685], [7.098669, 4.835797, 5.355894], [6.626586, 8.421733, 15.203265], [8.204463, 6.332335, 16.328601], [8.273013, 9.383545, 17.259999], [6.617669, 7.357044, 18.363314], [4.955787, 5.229409, 19.394678], [8.254032, 8.345691, 1.029714], [6.634803, 6.271378, 2.123812], [6.620191, 9.418617, 2.988154], [7.943227, 7.438745, 4.329044], [6.040228, 5.628011, 14.110245], [9.068919, 8.96713, 12.787104], [7.519786, 6.717654, 11.797853], [7.48274, 9.971996, 10.732848], [5.770992, 7.867996, 9.64904], [7.459657, 5.738323, 8.666037], [7.486266, 8.892857, 7.592388], [5.822868, 6.820244, 6.712399], [8.893883, 9.988402, 5.415059], [8.459732, 3.113328, 15.090081], [9.867019, 1.078252, 16.368592], [9.870307, 4.203834, 17.288021], [8.269231, 2.12935, 18.38221], [6.598707, 0.021758, 19.414532], [9.888532, 3.115291, 1.043184], [8.259587, 1.0828, 2.149863], [8.322678, 4.16341, 3.073198], [9.799952, 2.108448, 4.286668], [7.57859, 0.52195, 13.984426], [0.825855, 3.664685, 12.675776], [9.097591, 1.544345, 11.827508], [9.181177, 4.673383, 10.648578], [7.454292, 2.624144, 9.684055], [9.095288, 0.497417, 8.686643], [9.086438, 3.714677, 7.551029], [7.489511, 1.570741, 6.681598], [0.724417, 4.723004, 5.407403], [0.342223, 8.267498, 15.079639], [1.645871, 6.257776, 16.401346], [1.64192, 9.423214, 17.286876], [-0.010551, 7.354817, 18.366749], [8.257431, 5.240991, 19.401805], [1.641148, 8.342932, 1.061716], [9.885423, 6.311963, 2.158644], [0.017522, 9.417367, 3.033725], [1.388275, 7.417241, 4.338615], [9.484911, 5.633402, 14.063624], [2.485118, 8.873393, 12.726688], [0.814004, 6.815427, 11.814917], [0.853038, 9.966571, 10.747593], [9.169728, 7.872204, 9.624337], [0.84891, 5.726246, 8.637988], [0.860063, 8.898626, 7.550957], [9.148978, 6.769778, 6.626899], [2.146176, 10.071557, 5.373899]]}}, {"cell": "Σ5(310) tilt boundary with one Sn", "site": "in place of one Ta, 0.2 Å from site 1, with like sites only 2.94 Å apart, 12 neighbours at 2.78–3.58 Å and the next at 3.84", "energy_from_the_grain_eV": -0.047, "k_mesh": [3, 3, 2], "energy_eV": -1070060.8573019973, "stress_GPa": [[3.5591, -0.3143, 0.0567], [-0.3143, 1.8772, -0.0387], [0.0567, -0.0387, -0.6419]], "total_site_moment_bohr_magnetons": 0.0, "start_made_by": "relaxation in the learned potential PET-OMat", "start_angstrom": {"symbols": ["Ta", "Ta", "Ta", "Ta", "Ta", "Ta", "Ta", "Ta", "Ta", "Ta", "Ta", "Ta", "Ta", "Ta", "Ta", "Ta", "Ta", "Ta", "Ta", "Ta", "Ta", "Ta", "Ta", "Ta", "Ta", "Ta", "Ta", "Ta", "Ta", "Ta", "Ta", "Ta", "Ta", "Ta", "Ta", "Ta", "Ta", "Ta", "Ta", "Ta", "Ta", "Ta", "Ta", "Ta", "Ta", "Ta", "Ta", "Ta", "Ta", "Ta", "Ta", "Ta", "Ta", "Ta", "Ta", "Ta", "Ta", "Ta", "Ta", "Ta", "Ta", "Ta", "Ta", "Ta", "Ta", "Ta", "Ta", "Ta", "Ta", "Ta", "Ta", "Ta", "Ta", "Ta", "Ta", "Ta", "Ta", "Ta", "Ta", "Ta", "Ta", "Ta", "Ta", "Ta", "Ta", "Ta", "Ta", "Ta", "Ta", "Ta", "Ta", "Ta", "Ta", "Ta", "Ta", "Ta", "Ta", "Ta", "Ta", "Sn", "Ta", "Ta", "Ta", "Ta", "Ta", "Ta", "Ta", "Ta"], "cell": [[9.9156, 0.0, 0.0], [0.0, 10.45196, 0.0], [0.0, 0.0, 19.384134]], "positions": [[2.041519, 2.952549, 15.029701], [3.292026, 1.061455, 16.409352], [3.293067, 4.198475, 17.2549], [1.647974, 2.140567, 18.378422], [9.899029, 0.025364, 19.413327], [3.286315, 3.133822, 1.042008], [1.635286, 1.093188, 2.151155], [1.675682, 4.18939, 3.032745], [3.070946, 2.180197, 4.336235], [1.11158, 0.371416, 14.040095], [4.169802, 3.631448, 12.686333], [2.513015, 1.524868, 11.843428], [2.511143, 4.711019, 10.729363], [0.85269, 2.609224, 9.727001], [2.493977, 0.502707, 8.678556], [2.502066, 3.67256, 7.56929], [0.883257, 1.554545, 6.670547], [3.914765, 4.782526, 5.393646], [3.48314, 8.294453, 15.115428], [4.930288, 6.310936, 16.3943], [4.917231, 9.426455, 17.305002], [3.271851, 7.348858, 18.365027], [1.636618, 5.242629, 19.387586], [4.930941, 8.354935, 1.045792], [3.288683, 6.310318, 2.143241], [3.318125, 9.423328, 3.018955], [4.677604, 7.434206, 4.33846], [2.907319, 5.582428, 14.037182], [5.789253, 8.880096, 12.718964], [4.162006, 6.769335, 11.793017], [4.172537, 9.961207, 10.723088], [2.524655, 7.847626, 9.668304], [4.153283, 5.715809, 8.65091], [4.165121, 8.899531, 7.555118], [2.524439, 6.782468, 6.673079], [5.562268, 10.017111, 5.392031], [5.194741, 3.123949, 15.081851], [6.57409, 1.094456, 16.380762], [6.622169, 4.204013, 17.275827], [4.966273, 2.158325, 18.389642], [3.285185, 0.024195, 19.408915], [6.591373, 3.135296, 1.046748], [4.949154, 1.091103, 2.15449], [4.980225, 4.192753, 3.034846], [6.375837, 2.184097, 4.33536], [4.383977, 0.43725, 14.043773], [7.396666, 3.659453, 12.710335], [5.82418, 1.520591, 11.832078], [5.824131, 4.722277, 10.693177], [4.160807, 2.607672, 9.694931], [5.809984, 0.503299, 8.675027], [5.813089, 3.676856, 7.562273], [4.18309, 1.565232, 6.681282], [7.273111, 4.751517, 5.412647], [6.668512, 8.416974, 15.205164], [8.189309, 6.328378, 16.402121], [8.238283, 9.421832, 17.297853], [6.586164, 7.377647, 18.404513], [4.940077, 5.250363, 19.410955], [8.239642, 8.358781, 1.055184], [6.5899, 6.320745, 2.156163], [6.632378, 9.413097, 3.042206], [8.038969, 7.397206, 4.328232], [5.989359, 5.757472, 14.011691], [9.067462, 8.866189, 12.717993], [7.404016, 6.787036, 11.728326], [7.486874, 9.951223, 10.729085], [5.801422, 7.854635, 9.662172], [7.459271, 5.722608, 8.667538], [7.462568, 8.906775, 7.55516], [5.845022, 6.775073, 6.64748], [8.878027, 10.004051, 5.394451], [8.476794, 3.062597, 15.09946], [9.877494, 1.082728, 16.358712], [9.927643, 4.170078, 17.264997], [8.267458, 2.146652, 18.376385], [6.600882, 0.036199, 19.42154], [9.900294, 3.13339, 1.036005], [8.253659, 1.087788, 2.154523], [8.285148, 4.199228, 3.023244], [9.656614, 2.197246, 4.342048], [7.703744, 0.453687, 14.040256], [0.86148, 3.651597, 12.76556], [9.139028, 1.548361, 11.865693], [9.13539, 4.716455, 10.737627], [7.480544, 2.613345, 9.718586], [9.114787, 0.502737, 8.679238], [9.125168, 3.666667, 7.579468], [7.494093, 1.562856, 6.678534], [0.619629, 4.76984, 5.403533], [0.113368, 8.401018, 15.180819], [1.620983, 6.279255, 16.318548], [1.616314, 9.40587, 17.267487], [-0.017944, 7.345279, 18.34677], [8.247668, 5.255741, 19.400846], [1.620665, 8.348867, 1.031244], [9.904332, 6.312746, 2.139288], [0.024117, 9.412042, 3.032233], [1.418732, 7.396008, 4.326141], [9.233922, 5.752533, 13.889148], [2.489492, 8.869896, 12.702149], [0.930767, 6.784834, 11.746304], [0.862531, 9.938843, 10.7345], [9.128874, 7.845931, 9.680326], [0.843343, 5.719937, 8.687899], [0.849204, 8.909689, 7.559375], [9.14441, 6.784771, 6.67429], [2.293522, 9.986924, 5.401102]]}, "relaxed_by_dft_angstrom": {"symbols": ["Ta", "Ta", "Ta", "Ta", "Ta", "Ta", "Ta", "Ta", "Ta", "Ta", "Ta", "Ta", "Ta", "Ta", "Ta", "Ta", "Ta", "Ta", "Ta", "Ta", "Ta", "Ta", "Ta", "Ta", "Ta", "Ta", "Ta", "Ta", "Ta", "Ta", "Ta", "Ta", "Ta", "Ta", "Ta", "Ta", "Ta", "Ta", "Ta", "Ta", "Ta", "Ta", "Ta", "Ta", "Ta", "Ta", "Ta", "Ta", "Ta", "Ta", "Ta", "Ta", "Ta", "Ta", "Ta", "Ta", "Ta", "Ta", "Ta", "Ta", "Ta", "Ta", "Ta", "Ta", "Ta", "Ta", "Ta", "Ta", "Ta", "Ta", "Ta", "Ta", "Ta", "Ta", "Ta", "Ta", "Ta", "Ta", "Ta", "Ta", "Ta", "Ta", "Ta", "Ta", "Ta", "Ta", "Ta", "Ta", "Ta", "Ta", "Ta", "Ta", "Ta", "Ta", "Ta", "Ta", "Ta", "Ta", "Ta", "Sn", "Ta", "Ta", "Ta", "Ta", "Ta", "Ta", "Ta", "Ta"], "cell": [[9.9156, 0.0, 0.0], [0.0, 10.45196, 0.0], [0.0, 0.0, 19.384134]], "positions": [[2.097613, 2.96272, 15.065745], [3.326297, 1.03097, 16.416844], [3.333861, 4.168735, 17.299334], [1.642877, 2.126155, 18.348898], [9.912253, 0.010562, 19.389212], [3.297241, 3.109396, 1.070459], [1.62451, 1.08599, 2.167689], [1.693392, 4.165272, 3.063073], [3.165373, 2.13472, 4.309829], [1.278338, 0.332542, 14.042031], [4.130759, 3.67683, 12.727217], [2.499895, 1.560178, 11.81801], [2.485373, 4.729445, 10.759065], [0.836775, 2.617929, 9.739689], [2.459912, 0.507288, 8.668176], [2.471196, 3.683781, 7.57887], [0.901801, 1.554205, 6.626457], [3.826228, 4.82025, 5.380368], [3.461641, 8.352229, 15.122828], [4.900868, 6.294961, 16.358547], [4.951907, 9.410575, 17.316071], [3.319201, 7.353091, 18.384954], [1.653135, 5.223574, 19.395287], [4.964557, 8.336888, 1.050917], [3.320548, 6.270072, 2.140829], [3.316086, 9.432533, 2.996589], [4.621152, 7.440731, 4.325122], [2.678529, 5.667896, 13.981201], [5.764011, 8.903219, 12.711828], [4.156016, 6.763844, 11.818719], [4.159988, 9.975474, 10.711473], [2.511085, 7.85904, 9.668461], [4.143757, 5.721182, 8.646273], [4.178659, 8.88883, 7.576307], [2.492359, 6.813984, 6.699117], [5.520434, 10.014667, 5.399499], [5.21054, 3.133536, 15.106509], [6.585446, 1.067512, 16.413617], [6.600855, 4.221014, 17.312545], [4.977454, 2.141007, 18.407207], [3.294024, 0.016873, 19.413336], [6.601787, 3.118593, 1.053055], [4.985035, 1.062906, 2.138432], [5.015301, 4.169668, 3.078489], [6.467063, 2.108468, 4.288236], [4.360795, 0.499428, 14.002428], [7.379498, 3.645273, 12.683083], [5.769626, 1.561433, 11.785259], [5.788207, 4.743285, 10.697451], [4.131959, 2.636457, 9.682472], [5.799445, 0.507627, 8.688909], [5.788131, 3.700085, 7.547161], [4.164248, 1.576536, 6.705103], [7.340222, 4.71344, 5.422155], [6.658998, 8.412931, 15.177632], [8.198425, 6.323994, 16.385939], [8.302443, 9.385141, 17.238104], [6.616706, 7.360853, 18.382949], [4.965402, 5.241298, 19.425424], [8.263658, 8.344869, 1.060792], [6.597017, 6.310419, 2.169852], [6.661236, 9.400657, 3.063232], [8.11762, 7.363686, 4.31102], [6.01867, 5.741166, 13.979814], [9.01459, 8.905737, 12.823761], [7.373432, 6.823578, 11.729427], [7.497586, 9.967883, 10.765591], [5.786975, 7.863013, 9.670226], [7.432735, 5.725599, 8.656854], [7.447774, 8.915124, 7.567648], [5.86121, 6.780481, 6.60901], [8.801739, 10.044968, 5.380536], [8.310602, 3.156177, 15.168229], [9.870332, 1.097676, 16.248849], [9.930085, 4.165609, 17.256781], [8.304685, 2.132008, 18.334286], [6.635148, 0.009302, 19.398697], [9.920678, 3.115327, 1.029219], [8.289648, 1.050745, 2.1196], [8.284256, 4.202234, 2.996895], [9.579205, 2.208871, 4.33185], [7.51218, 0.579659, 13.977535], [0.822488, 3.62481, 12.808071], [9.136828, 1.541848, 11.901399], [9.127902, 4.725572, 10.74629], [7.466878, 2.628365, 9.71268], [9.11195, 0.514523, 8.679194], [9.1359, 3.652146, 7.591458], [7.461987, 1.587844, 6.703017], [0.567726, 4.781677, 5.404145], [0.412862, 8.273534, 15.10312], [1.702807, 6.2492, 16.440664], [1.61619, 9.424713, 17.279603], [6.9e-05, 7.340461, 18.360184], [8.260469, 5.245862, 19.397622], [1.626868, 8.340705, 1.045049], [9.9401, 6.287291, 2.129848], [0.05325, 9.393549, 3.064276], [1.503112, 7.335508, 4.28931], [9.195629, 5.778408, 13.846737], [2.494891, 8.839836, 12.671478], [0.858679, 6.830014, 11.744442], [0.830006, 9.952749, 10.749661], [9.096944, 7.865237, 9.687657], [0.824414, 5.725233, 8.707597], [0.817947, 8.93105, 7.554087], [9.124971, 6.791235, 6.702731], [2.377823, 9.937825, 5.425205]]}}, {"cell": "clean Σ5(210) tilt boundary", "k_mesh": [3, 5, 2], "energy_eV": -835308.8032134116, "stress_GPa": [[0.7953, 0.0157, -0.1755], [0.0157, 1.0416, 0.3076], [-0.1755, 0.3076, 0.9779]], "total_site_moment_bohr_magnetons": 0.0, "start_made_by": "relaxation in the learned potential PET-OMat", "start_angstrom": {"symbols": ["Ta", "Ta", "Ta", "Ta", "Ta", "Ta", "Ta", "Ta", "Ta", "Ta", "Ta", "Ta", "Ta", "Ta", "Ta", "Ta", "Ta", "Ta", "Ta", "Ta", "Ta", "Ta", "Ta", "Ta", "Ta", "Ta", "Ta", "Ta", "Ta", "Ta", "Ta", "Ta", "Ta", "Ta", "Ta", "Ta", "Ta", "Ta", "Ta", "Ta", "Ta", "Ta", "Ta", "Ta", "Ta", "Ta", "Ta", "Ta", "Ta", "Ta", "Ta", "Ta", "Ta", "Ta", "Ta", "Ta", "Ta", "Ta", "Ta", "Ta", "Ta", "Ta", "Ta", "Ta", "Ta", "Ta", "Ta", "Ta", "Ta", "Ta", "Ta", "Ta", "Ta", "Ta", "Ta", "Ta", "Ta", "Ta", "Ta", "Ta", "Ta", "Ta", "Ta", "Ta"], "cell": [[9.9156, 0.0, 0.0], [0.0, 7.390652, -0.0], [-0.110173, -1.354953, 21.16825]], "positions": [[2.331821, 5.720113, 16.46456], [0.707757, 3.437848, 17.27122], [2.367544, 1.198331, 17.72173], [0.707716, -0.966713, 18.577754], [2.358245, 4.180233, 19.387665], [0.709623, 1.94522, 20.054784], [2.362654, -0.242961, 20.779695], [0.817582, 6.259807, 0.418793], [2.470614, 4.071626, 1.143704], [0.821991, 1.836613, 1.810823], [2.47252, 6.983559, 2.620734], [0.812692, 4.818515, 3.476759], [2.47248, 2.578999, 3.927269], [0.848415, 0.296733, 4.733928], [2.388651, 2.924441, 15.149951], [0.732901, 0.554519, 15.19056], [2.448808, 5.698879, 13.828199], [0.764346, 3.420771, 13.027837], [2.407358, 1.151519, 12.613244], [0.765947, 6.351472, 11.695096], [2.420421, 4.150055, 10.894097], [0.759815, 1.866792, 10.304392], [2.41429, -0.334626, 9.503392], [0.772878, 4.865328, 8.585244], [2.41589, 2.596075, 8.170651], [0.731429, 0.317967, 7.370289], [2.447335, 5.462327, 6.007928], [0.791585, 3.092405, 6.048538], [5.637021, 5.720113, 16.46456], [4.012957, 3.437848, 17.27122], [5.672744, 1.198331, 17.72173], [4.012916, -0.966713, 18.577754], [5.663445, 4.180233, 19.387665], [4.014823, 1.94522, 20.054784], [5.667854, -0.242961, 20.779695], [4.122782, 6.259807, 0.418793], [5.775814, 4.071626, 1.143704], [4.127191, 1.836613, 1.810823], [5.77772, 6.983559, 2.620734], [4.117892, 4.818515, 3.476759], [5.77768, 2.578999, 3.927269], [4.153615, 0.296733, 4.733928], [5.693851, 2.924441, 15.149951], [4.038101, 0.554519, 15.19056], [5.754008, 5.698879, 13.828199], [4.069546, 3.420771, 13.027837], [5.712558, 1.151519, 12.613244], [4.071147, 6.351472, 11.695096], [5.725621, 4.150055, 10.894097], [4.065015, 1.866792, 10.304392], [5.71949, -0.334626, 9.503392], [4.078078, 4.865328, 8.585244], [5.72109, 2.596075, 8.170651], [4.036629, 0.317967, 7.370289], [5.752535, 5.462327, 6.007928], [4.096785, 3.092405, 6.048538], [8.942221, 5.720113, 16.46456], [7.318157, 3.437848, 17.27122], [8.977944, 1.198331, 17.72173], [7.318116, -0.966713, 18.577754], [8.968645, 4.180233, 19.387665], [7.320023, 1.94522, 20.054784], [8.973054, -0.242961, 20.779695], [7.427982, 6.259807, 0.418793], [9.081014, 4.071626, 1.143704], [7.432391, 1.836613, 1.810823], [9.08292, 6.983559, 2.620734], [7.423092, 4.818515, 3.476759], [9.08288, 2.578999, 3.927269], [7.458815, 0.296733, 4.733928], [8.999051, 2.924441, 15.149951], [7.343301, 0.554519, 15.19056], [9.059208, 5.698879, 13.828199], [7.374746, 3.420771, 13.027837], [9.017758, 1.151519, 12.613244], [7.376347, 6.351472, 11.695096], [9.030821, 4.150055, 10.894097], [7.370215, 1.866792, 10.304392], [9.02469, -0.334626, 9.503392], [7.383278, 4.865328, 8.585244], [9.02629, 2.596075, 8.170651], [7.341829, 0.317967, 7.370289], [9.057735, 5.462327, 6.007928], [7.401985, 3.092405, 6.048538]]}, "relaxed_by_dft_angstrom": {"symbols": ["Ta", "Ta", "Ta", "Ta", "Ta", "Ta", "Ta", "Ta", "Ta", "Ta", "Ta", "Ta", "Ta", "Ta", "Ta", "Ta", "Ta", "Ta", "Ta", "Ta", "Ta", "Ta", "Ta", "Ta", "Ta", "Ta", "Ta", "Ta", "Ta", "Ta", "Ta", "Ta", "Ta", "Ta", "Ta", "Ta", "Ta", "Ta", "Ta", "Ta", "Ta", "Ta", "Ta", "Ta", "Ta", "Ta", "Ta", "Ta", "Ta", "Ta", "Ta", "Ta", "Ta", "Ta", "Ta", "Ta", "Ta", "Ta", "Ta", "Ta", "Ta", "Ta", "Ta", "Ta", "Ta", "Ta", "Ta", "Ta", "Ta", "Ta", "Ta", "Ta", "Ta", "Ta", "Ta", "Ta", "Ta", "Ta", "Ta", "Ta", "Ta", "Ta", "Ta", "Ta"], "cell": [[9.9156, 0.0, 0.0], [0.0, 7.390652, 0.0], [-0.110173, -1.354953, 21.16825]], "positions": [[2.364726, 5.75536, 16.463257], [0.719216, 3.47511, 17.212908], [2.372584, 1.212873, 17.732911], [0.716067, -0.950375, 18.573926], [2.365039, 4.183487, 19.363281], [0.711628, 1.952813, 20.061091], [2.363083, -0.239271, 20.784407], [0.817154, 6.256117, 0.414081], [2.468608, 4.064034, 1.137398], [0.815198, 1.833359, 1.835207], [2.464169, 6.967221, 2.624562], [0.807653, 4.803973, 3.465577], [2.461021, 2.541736, 3.985581], [0.815511, 0.261486, 4.735232], [2.391079, 2.833322, 15.153283], [0.73687, 0.506057, 15.173899], [2.424393, 5.732761, 13.83112], [0.758031, 3.450797, 13.090516], [2.407962, 1.176406, 12.5863], [0.762352, 6.370511, 11.702015], [2.417459, 4.134384, 10.928939], [0.762777, 1.882463, 10.269549], [2.417885, -0.353665, 9.496474], [0.772275, 4.84044, 8.612188], [2.422205, 2.56605, 8.107973], [0.755844, 0.284086, 7.367368], [2.443366, 5.51079, 6.024589], [0.789157, 3.183525, 6.045205], [5.669926, 5.75536, 16.463257], [4.024416, 3.47511, 17.212908], [5.677784, 1.212873, 17.732911], [4.021267, -0.950375, 18.573926], [5.670239, 4.183487, 19.363281], [4.016828, 1.952813, 20.061091], [5.668283, -0.239271, 20.784407], [4.122354, 6.256117, 0.414081], [5.773808, 4.064034, 1.137398], [4.120398, 1.833359, 1.835207], [5.769369, 6.967221, 2.624562], [4.112853, 4.803973, 3.465577], [5.766221, 2.541736, 3.985581], [4.120711, 0.261486, 4.735232], [5.696279, 2.833322, 15.153283], [4.04207, 0.506057, 15.173899], [5.729593, 5.732761, 13.83112], [4.063231, 3.450797, 13.090516], [5.713162, 1.176406, 12.5863], [4.067552, 6.370511, 11.702015], [5.722659, 4.134384, 10.928939], [4.067977, 1.882463, 10.269549], [5.723085, -0.353665, 9.496474], [4.077475, 4.84044, 8.612188], [5.727405, 2.56605, 8.107973], [4.061044, 0.284086, 7.367368], [5.748566, 5.51079, 6.024589], [4.094357, 3.183525, 6.045205], [8.975126, 5.75536, 16.463257], [7.329616, 3.47511, 17.212908], [8.982984, 1.212873, 17.732911], [7.326467, -0.950375, 18.573926], [8.975439, 4.183487, 19.363281], [7.322028, 1.952813, 20.061091], [8.973483, -0.239271, 20.784407], [7.427554, 6.256117, 0.414081], [9.079008, 4.064034, 1.137398], [7.425598, 1.833359, 1.835207], [9.074569, 6.967221, 2.624562], [7.418053, 4.803973, 3.465577], [9.071421, 2.541736, 3.985581], [7.425911, 0.261486, 4.735232], [9.001479, 2.833322, 15.153283], [7.34727, 0.506057, 15.173899], [9.034793, 5.732761, 13.83112], [7.368431, 3.450797, 13.090516], [9.018362, 1.176406, 12.5863], [7.372752, 6.370511, 11.702015], [9.027859, 4.134384, 10.928939], [7.373177, 1.882463, 10.269549], [9.028285, -0.353665, 9.496474], [7.382675, 4.84044, 8.612188], [9.032605, 2.56605, 8.107973], [7.366244, 0.284086, 7.367368], [9.053766, 5.51079, 6.024589], [7.399557, 3.183525, 6.045205]]}}, {"cell": "Σ5(210) tilt boundary with one Sn", "site": "in place of one Ta, 0.0 Å from site 2, 12 neighbours at 2.80–3.25 Å and the next at 4.45", "energy_from_the_grain_eV": -0.307, "k_mesh": [3, 5, 2], "energy_eV": -831403.7587845635, "stress_GPa": [[0.4439, 0.0022, -0.2167], [0.0022, 0.6469, 0.2786], [-0.2167, 0.2786, 0.4992]], "total_site_moment_bohr_magnetons": 0.0, "start_made_by": "relaxation in the learned potential PET-OMat", "start_angstrom": {"symbols": ["Ta", "Ta", "Ta", "Ta", "Ta", "Ta", "Ta", "Ta", "Ta", "Ta", "Ta", "Ta", "Ta", "Ta", "Ta", "Ta", "Ta", "Ta", "Ta", "Ta", "Ta", "Ta", "Ta", "Ta", "Ta", "Ta", "Ta", "Sn", "Ta", "Ta", "Ta", "Ta", "Ta", "Ta", "Ta", "Ta", "Ta", "Ta", "Ta", "Ta", "Ta", "Ta", "Ta", "Ta", "Ta", "Ta", "Ta", "Ta", "Ta", "Ta", "Ta", "Ta", "Ta", "Ta", "Ta", "Ta", "Ta", "Ta", "Ta", "Ta", "Ta", "Ta", "Ta", "Ta", "Ta", "Ta", "Ta", "Ta", "Ta", "Ta", "Ta", "Ta", "Ta", "Ta", "Ta", "Ta", "Ta", "Ta", "Ta", "Ta", "Ta", "Ta", "Ta", "Ta"], "cell": [[9.9156, 0.0, 0.0], [0.0, 7.390652, 0.0], [-0.110173, -1.354953, 21.16825]], "positions": [[2.346902, 5.748991, 16.463176], [0.712826, 3.470276, 17.217235], [2.366992, 1.208434, 17.738541], [0.706711, -0.956311, 18.575953], [2.354265, 4.180104, 19.365866], [0.70216, 1.951179, 20.062251], [2.352124, -0.244411, 20.774641], [0.80551, 6.255078, 0.415022], [2.45574, 4.059326, 1.14948], [0.800025, 1.826616, 1.819835], [2.446625, 6.96908, 2.633327], [0.79815, 4.8295, 3.441008], [2.469979, 2.5393, 3.924051], [0.786257, 0.278991, 4.724785], [2.398063, 2.827593, 15.162493], [0.740721, 0.499628, 15.188419], [2.454361, 5.726765, 13.835841], [0.776003, 3.438435, 13.101677], [2.422332, 1.155148, 12.611014], [0.780829, 6.351761, 11.697964], [2.434468, 4.107079, 10.93376], [0.784139, 1.850048, 10.296739], [2.433327, -0.378851, 9.475736], [0.786181, 4.844168, 8.657977], [2.465888, 2.551654, 8.179828], [0.799448, 0.304561, 7.365718], [2.496168, 5.682956, 6.071221], [0.792945, 3.321537, 6.04911], [5.653526, 5.747673, 16.464137], [4.018451, 3.470334, 17.217607], [5.672463, 1.208872, 17.738433], [4.011101, -0.954079, 18.571595], [5.660117, 4.180783, 19.365267], [4.0041, 1.953244, 20.062037], [5.656775, -0.242704, 20.783068], [4.106413, 6.248889, 0.416139], [5.762623, 4.06334, 1.129105], [4.126081, 1.825026, 1.81432], [5.754437, 6.960582, 2.61339], [4.104671, 4.805872, 3.464797], [5.752197, 2.562143, 4.015298], [4.106914, 0.297794, 4.731081], [5.702386, 2.823438, 15.161698], [4.044602, 0.496464, 15.197432], [5.760558, 5.724104, 13.836352], [4.079683, 3.442094, 13.101144], [5.727498, 1.15504, 12.600751], [4.082937, 6.343935, 11.697075], [5.741273, 4.106267, 10.94985], [4.11096, 1.844622, 10.305223], [5.744604, -0.382552, 9.497887], [4.093817, 4.822479, 8.635964], [5.750641, 2.576565, 8.089427], [4.124152, 0.322018, 7.372536], [5.750431, 5.490198, 6.059931], [4.045763, 3.213531, 6.052826], [8.959273, 5.747831, 16.462725], [7.323059, 3.469973, 17.217475], [8.978427, 1.207899, 17.738211], [7.318009, -0.954393, 18.571399], [8.96573, 4.179835, 19.365792], [7.315108, 1.953108, 20.062134], [8.962179, -0.244668, 20.774072], [7.420693, 6.248941, 0.416289], [9.069265, 4.059775, 1.149224], [7.390086, 1.824746, 1.813667], [9.063629, 6.969368, 2.633041], [7.409164, 4.805753, 3.464215], [9.034906, 2.536731, 3.922062], [7.370859, 0.301405, 4.729263], [9.006117, 2.826245, 15.162324], [7.351738, 0.495358, 15.196523], [9.066838, 5.725611, 13.835511], [7.388561, 3.441828, 13.100496], [9.032371, 1.154922, 12.610454], [7.394538, 6.344021, 11.697011], [9.049295, 4.107422, 10.932898], [7.372657, 1.845391, 10.304439], [9.054495, -0.378506, 9.474571], [7.394727, 4.822819, 8.635766], [9.033415, 2.552603, 8.178779], [7.393453, 0.320254, 7.369744], [9.004217, 5.686685, 6.072452], [7.458242, 3.217638, 6.050833]]}, "relaxed_by_dft_angstrom": {"symbols": ["Ta", "Ta", "Ta", "Ta", "Ta", "Ta", "Ta", "Ta", "Ta", "Ta", "Ta", "Ta", "Ta", "Ta", "Ta", "Ta", "Ta", "Ta", "Ta", "Ta", "Ta", "Ta", "Ta", "Ta", "Ta", "Ta", "Ta", "Sn", "Ta", "Ta", "Ta", "Ta", "Ta", "Ta", "Ta", "Ta", "Ta", "Ta", "Ta", "Ta", "Ta", "Ta", "Ta", "Ta", "Ta", "Ta", "Ta", "Ta", "Ta", "Ta", "Ta", "Ta", "Ta", "Ta", "Ta", "Ta", "Ta", "Ta", "Ta", "Ta", "Ta", "Ta", "Ta", "Ta", "Ta", "Ta", "Ta", "Ta", "Ta", "Ta", "Ta", "Ta", "Ta", "Ta", "Ta", "Ta", "Ta", "Ta", "Ta", "Ta", "Ta", "Ta", "Ta", "Ta"], "cell": [[9.9156, 0.0, 0.0], [0.0, 7.390652, 0.0], [-0.110173, -1.354953, 21.16825]], "positions": [[2.375758, 5.748761, 16.469785], [0.722913, 3.471672, 17.216726], [2.373415, 1.203519, 17.73449], [0.717654, -0.960986, 18.580091], [2.362543, 4.175311, 19.370117], [0.711766, 1.950905, 20.063169], [2.362044, -0.246011, 20.776], [0.817149, 6.263373, 0.410182], [2.465045, 4.057175, 1.146537], [0.814039, 1.81626, 1.822114], [2.469724, 6.977109, 2.625562], [0.805979, 4.828047, 3.439598], [2.494633, 2.557218, 3.901173], [0.815358, 0.265304, 4.724019], [2.393987, 2.830803, 15.165293], [0.741051, 0.50083, 15.160654], [2.410502, 5.711105, 13.842199], [0.760001, 3.42715, 13.099829], [2.414375, 1.160289, 12.601254], [0.765342, 6.364422, 11.718732], [2.419841, 4.12099, 10.93893], [0.76963, 1.857833, 10.286587], [2.430872, -0.35858, 9.507603], [0.777747, 4.856846, 8.658284], [2.4589, 2.573758, 8.203229], [0.76564, 0.282403, 7.393352], [2.465165, 5.622845, 6.036857], [0.79163, 3.232559, 6.050147], [5.674395, 5.736439, 16.475426], [4.029104, 3.462701, 17.220494], [5.680235, 1.201055, 17.731276], [4.02105, -0.959948, 18.575935], [5.671321, 4.178918, 19.362764], [4.012039, 1.953415, 20.063868], [5.668055, -0.245194, 20.784856], [4.117778, 6.249736, 0.418969], [5.772835, 4.06658, 1.129417], [4.14995, 1.820032, 1.810337], [5.768395, 6.959235, 2.619904], [4.125158, 4.798775, 3.44804], [5.762914, 2.558073, 4.02611], [4.119166, 0.311109, 4.742961], [5.699255, 2.819235, 15.164962], [4.045134, 0.49594, 15.158728], [5.724955, 5.723735, 13.849087], [4.064925, 3.438413, 13.102859], [5.718956, 1.164903, 12.591303], [4.069267, 6.356054, 11.713681], [5.726607, 4.130681, 10.954911], [4.106465, 1.863255, 10.304067], [5.729757, -0.368657, 9.507085], [4.095968, 4.825253, 8.645806], [5.735884, 2.573131, 8.081969], [4.073223, 0.331938, 7.370356], [5.749535, 5.504256, 6.036628], [4.039147, 3.226862, 6.055504], [8.97278, 5.748317, 16.468974], [7.331953, 3.462782, 17.220059], [8.986597, 1.203452, 17.734226], [7.330335, -0.959992, 18.575752], [8.980155, 4.175059, 19.370208], [7.327327, 1.953254, 20.063405], [8.974794, -0.246498, 20.775141], [7.431216, 6.249579, 0.418453], [9.080493, 4.057463, 1.146919], [7.392996, 1.819566, 1.808253], [9.067037, 6.978083, 2.624526], [7.405024, 4.79853, 3.448464], [9.036025, 2.555762, 3.89608], [7.420036, 0.315962, 4.742149], [9.005276, 2.831295, 15.165061], [7.35355, 0.497484, 15.15969], [9.038474, 5.711142, 13.841642], [7.371308, 3.438006, 13.102205], [9.02271, 1.160414, 12.600317], [7.377222, 6.356086, 11.713007], [9.033688, 4.121026, 10.939227], [7.348921, 1.863684, 10.302142], [9.028786, -0.359558, 9.506606], [7.371783, 4.825122, 8.64602], [9.008995, 2.575522, 8.198849], [7.384085, 0.327097, 7.369532], [9.033519, 5.622586, 6.041556], [7.4601, 3.225142, 6.050128]]}}, {"cell": "Σ5(210) tilt boundary with one Sn", "site": "in place of one Ta, 0.1 Å from site 3, with like sites only 2.63 Å apart, 12 neighbours at 2.75–3.36 Å and the next at 4.29", "energy_from_the_grain_eV": -0.263, "k_mesh": [3, 5, 2], "energy_eV": -831403.7112035761, "stress_GPa": [[0.3501, 0.0019, -0.2017], [0.0019, 0.8356, 0.1287], [-0.2017, 0.1287, 0.3382]], "total_site_moment_bohr_magnetons": 0.0, "start_made_by": "relaxation in the learned potential PET-OMat", "start_angstrom": {"symbols": ["Ta", "Ta", "Ta", "Ta", "Ta", "Ta", "Ta", "Ta", "Ta", "Ta", "Ta", "Ta", "Ta", "Ta", "Ta", "Ta", "Ta", "Ta", "Ta", "Ta", "Ta", "Ta", "Ta", "Ta", "Ta", "Ta", "Ta", "Ta", "Ta", "Ta", "Ta", "Ta", "Ta", "Ta", "Ta", "Ta", "Ta", "Ta", "Ta", "Ta", "Ta", "Ta", "Ta", "Ta", "Ta", "Ta", "Ta", "Ta", "Ta", "Ta", "Ta", "Ta", "Ta", "Ta", "Ta", "Ta", "Ta", "Ta", "Ta", "Ta", "Ta", "Ta", "Ta", "Ta", "Ta", "Ta", "Ta", "Ta", "Ta", "Sn", "Ta", "Ta", "Ta", "Ta", "Ta", "Ta", "Ta", "Ta", "Ta", "Ta", "Ta", "Ta", "Ta", "Ta"], "cell": [[9.9156, 0.0, 0.0], [0.0, 7.390652, 0.0], [-0.110173, -1.354953, 21.16825]], "positions": [[2.351417, 5.7527, 16.462009], [0.713751, 3.470709, 17.208516], [2.368326, 1.210869, 17.732041], [0.706406, -0.949514, 18.567481], [2.355902, 4.176828, 19.355377], [0.700785, 1.946011, 20.058573], [2.352597, -0.238038, 20.772654], [0.826129, 6.241729, 0.380773], [2.45784, 4.056251, 1.136389], [0.81146, 1.834985, 1.828802], [2.449766, 6.967818, 2.631935], [0.80085, 4.821009, 3.469625], [2.447419, 2.517046, 3.997211], [0.742435, 0.236449, 4.746846], [2.397035, 2.829177, 15.158408], [0.741932, 0.50133, 15.18158], [2.448367, 5.73544, 13.839561], [0.775753, 3.455737, 13.100115], [2.422318, 1.179683, 12.596869], [0.776945, 6.377052, 11.71475], [2.434916, 4.138515, 10.943415], [0.786559, 1.889151, 10.28398], [2.439476, -0.343687, 9.51997], [0.787982, 4.841662, 8.629233], [2.445699, 2.585181, 8.104704], [0.828426, 0.292174, 7.398823], [2.445191, 5.519058, 6.034278], [0.777076, 3.179862, 6.039522], [5.655662, 5.751499, 16.46098], [4.020434, 3.470335, 17.209237], [5.673628, 1.209602, 17.733923], [4.015096, -0.949282, 18.567345], [5.661654, 4.174363, 19.34852], [4.010352, 1.946238, 20.05808], [5.659198, -0.249682, 20.78396], [4.091706, 6.242042, 0.380189], [5.765546, 4.06133, 1.154566], [4.094498, 1.835407, 1.827396], [5.715692, 6.959307, 2.51781], [4.102014, 4.823477, 3.468751], [5.748133, 2.551298, 3.961683], [4.124918, 0.238298, 4.743113], [5.702759, 2.82602, 15.157339], [4.045927, 0.501499, 15.183732], [5.752683, 5.73295, 13.839515], [4.07818, 3.456461, 13.100556], [5.725259, 1.180383, 12.603809], [4.087011, 6.377071, 11.714266], [5.740386, 4.137022, 10.949916], [4.085626, 1.890019, 10.284266], [5.736872, -0.347618, 9.520712], [4.089045, 4.843381, 8.631071], [5.744647, 2.583776, 8.125764], [4.081799, 0.298006, 7.392325], [5.739517, 5.511898, 6.187728], [4.119575, 3.185815, 6.038287], [8.962779, 5.751402, 16.461211], [7.32489, 3.469497, 17.211285], [8.979042, 1.20962, 17.733479], [7.318526, -0.952337, 18.564699], [8.966765, 4.174287, 19.348372], [7.313569, 1.947889, 20.052227], [8.9623, -0.250253, 20.784343], [7.418024, 6.239945, 0.382995], [9.067127, 4.060776, 1.155648], [7.412121, 1.836855, 1.805969], [9.100753, 6.957257, 2.52076], [7.41133, 4.804959, 3.453632], [9.060375, 2.547639, 3.967594], [7.385738, 0.206792, 4.697602], [9.006209, 2.825958, 15.157126], [7.351747, 0.497794, 15.184495], [9.06001, 5.732813, 13.839581], [7.384702, 3.453375, 13.099822], [9.034711, 1.180177, 12.603755], [7.38958, 6.377951, 11.721076], [9.045455, 4.136667, 10.949612], [7.393963, 1.881151, 10.288996], [9.054051, -0.347071, 9.521434], [7.397705, 4.876536, 8.644651], [9.060092, 2.581811, 8.123438], [7.411311, 0.373907, 7.454896], [9.065642, 5.503447, 6.178621], [7.400338, 3.22825, 6.072807]]}, "relaxed_by_dft_angstrom": {"symbols": ["Ta", "Ta", "Ta", "Ta", "Ta", "Ta", "Ta", "Ta", "Ta", "Ta", "Ta", "Ta", "Ta", "Ta", "Ta", "Ta", "Ta", "Ta", "Ta", "Ta", "Ta", "Ta", "Ta", "Ta", "Ta", "Ta", "Ta", "Ta", "Ta", "Ta", "Ta", "Ta", "Ta", "Ta", "Ta", "Ta", "Ta", "Ta", "Ta", "Ta", "Ta", "Ta", "Ta", "Ta", "Ta", "Ta", "Ta", "Ta", "Ta", "Ta", "Ta", "Ta", "Ta", "Ta", "Ta", "Ta", "Ta", "Ta", "Ta", "Ta", "Ta", "Ta", "Ta", "Ta", "Ta", "Ta", "Ta", "Ta", "Ta", "Sn", "Ta", "Ta", "Ta", "Ta", "Ta", "Ta", "Ta", "Ta", "Ta", "Ta", "Ta", "Ta", "Ta", "Ta"], "cell": [[9.9156, 0.0, 0.0], [0.0, 7.390652, 0.0], [-0.110173, -1.354953, 21.16825]], "positions": [[2.363706, 5.742731, 16.465816], [0.719124, 3.457737, 17.213056], [2.372645, 1.196341, 17.727218], [0.713706, -0.970121, 18.576162], [2.363497, 4.154775, 19.361642], [0.705864, 1.924149, 20.060862], [2.361473, -0.25732, 20.7804], [0.839749, 6.221431, 0.383572], [2.466523, 4.035913, 1.143402], [0.823976, 1.813721, 1.832796], [2.461955, 6.954769, 2.644332], [0.818676, 4.812111, 3.460834], [2.45966, 2.517274, 4.001714], [0.782444, 0.256564, 4.766554], [2.394123, 2.824348, 15.159751], [0.741166, 0.500673, 15.157185], [2.424734, 5.732648, 13.8426], [0.761569, 3.465953, 13.107346], [2.41379, 1.198736, 12.587695], [0.762972, 6.40104, 11.728966], [2.422819, 4.16484, 10.949357], [0.772788, 1.917133, 10.280211], [2.426353, -0.318648, 9.53585], [0.779523, 4.866177, 8.629685], [2.432368, 2.602987, 8.111255], [0.7925, 0.306317, 7.412174], [2.445119, 5.513782, 6.016791], [0.771717, 3.171982, 6.040147], [5.66585, 5.740796, 16.465049], [4.025708, 3.457439, 17.213673], [5.677231, 1.193432, 17.727867], [4.022047, -0.969997, 18.575575], [5.670581, 4.157955, 19.354467], [4.020106, 1.92426, 20.060229], [5.662509, -0.269338, 20.787538], [4.096358, 6.221169, 0.381559], [5.7728, 4.030187, 1.148485], [4.107307, 1.814565, 1.831504], [5.717193, 6.921202, 2.519621], [4.101382, 4.812006, 3.461489], [5.756158, 2.538006, 3.958576], [4.149351, 0.253577, 4.761968], [5.702703, 2.82769, 15.157636], [4.046941, 0.500863, 15.158496], [5.733667, 5.735326, 13.839893], [4.067444, 3.466791, 13.107369], [5.716147, 1.195412, 12.593864], [4.076618, 6.401422, 11.728474], [5.725043, 4.164745, 10.952], [4.074412, 1.917863, 10.280217], [5.730906, -0.310601, 9.521324], [4.082446, 4.866391, 8.630164], [5.729626, 2.630229, 8.135181], [4.063898, 0.308053, 7.407535], [5.736449, 5.515158, 6.179987], [4.119032, 3.173548, 6.038526], [8.975625, 5.741828, 16.466149], [7.33046, 3.4577, 17.21672], [8.984237, 1.1935, 17.728031], [7.325421, -0.970956, 18.576063], [8.973235, 4.158003, 19.354727], [7.320895, 1.933081, 20.046565], [8.976853, -0.269181, 20.787939], [7.42698, 6.212703, 0.38075], [9.077749, 4.02934, 1.149488], [7.423946, 1.793742, 1.810273], [9.123839, 6.92015, 2.524332], [7.417564, 4.778122, 3.450037], [9.077874, 2.536806, 3.959727], [7.416501, 0.209162, 4.662976], [8.999928, 2.826827, 15.157356], [7.351163, 0.500011, 15.168185], [9.0321, 5.733715, 13.840726], [7.372343, 3.461923, 13.100361], [9.027278, 1.19466, 12.593896], [7.377967, 6.402839, 11.720547], [9.036407, 4.164705, 10.951796], [7.38163, 1.912612, 10.278184], [9.034796, -0.310411, 9.519668], [7.388218, 4.912811, 8.639788], [9.049436, 2.628556, 8.1355], [7.379597, 0.420932, 7.407108], [9.068325, 5.515343, 6.172185], [7.404609, 3.25848, 6.063689]]}}, {"cell": "Σ5(210) tilt boundary with one Sn", "site": "in place of one Ta, 0.1 Å from site 3, with like sites only 2.63 Å apart, 12 neighbours at 2.75–3.32 Å and the next at 4.29", "energy_from_the_grain_eV": -0.232, "k_mesh": [3, 5, 2], "energy_eV": -831403.6800863348, "stress_GPa": [[0.4097, -0.0047, -0.215], [-0.0047, 0.8056, 0.4488], [-0.215, 0.4488, 0.3275]], "total_site_moment_bohr_magnetons": 0.0, "start_made_by": "relaxation in the learned potential PET-OMat", "start_angstrom": {"symbols": ["Ta", "Ta", "Ta", "Ta", "Ta", "Ta", "Ta", "Ta", "Ta", "Ta", "Ta", "Ta", "Ta", "Ta", "Ta", "Ta", "Ta", "Ta", "Ta", "Ta", "Ta", "Ta", "Ta", "Ta", "Ta", "Sn", "Ta", "Ta", "Ta", "Ta", "Ta", "Ta", "Ta", "Ta", "Ta", "Ta", "Ta", "Ta", "Ta", "Ta", "Ta", "Ta", "Ta", "Ta", "Ta", "Ta", "Ta", "Ta", "Ta", "Ta", "Ta", "Ta", "Ta", "Ta", "Ta", "Ta", "Ta", "Ta", "Ta", "Ta", "Ta", "Ta", "Ta", "Ta", "Ta", "Ta", "Ta", "Ta", "Ta", "Ta", "Ta", "Ta", "Ta", "Ta", "Ta", "Ta", "Ta", "Ta", "Ta", "Ta", "Ta", "Ta", "Ta", "Ta"], "cell": [[9.9156, 0.0, 0.0], [0.0, 7.390652, 0.0], [-0.110173, -1.354953, 21.16825]], "positions": [[2.356074, 5.746929, 16.477784], [0.713757, 3.469477, 17.215536], [2.369127, 1.210431, 17.737638], [0.708667, -0.948297, 18.573654], [2.356129, 4.183659, 19.363509], [0.702256, 1.955872, 20.061644], [2.353858, -0.230951, 20.77542], [0.805465, 6.262783, 0.400756], [2.457011, 4.072149, 1.129991], [0.799608, 1.839295, 1.82393], [2.458529, 6.980833, 2.593744], [0.796862, 4.846173, 3.456693], [2.449222, 2.558334, 3.974816], [0.784193, 0.341741, 4.642001], [2.398915, 2.815939, 15.166245], [0.743342, 0.491916, 15.179613], [2.445427, 5.71209, 13.863664], [0.77333, 3.437433, 13.109979], [2.423947, 1.164244, 12.597889], [0.779797, 6.362432, 11.74791], [2.435281, 4.137805, 10.930305], [0.784191, 1.891643, 10.318602], [2.472832, -0.363506, 9.596836], [0.786489, 4.834335, 8.647027], [2.44792, 2.569965, 8.141315], [0.806514, 0.228726, 7.39872], [2.453568, 5.513861, 5.937484], [0.792779, 3.226824, 6.029974], [5.661101, 5.748581, 16.47508], [4.020249, 3.471395, 17.218863], [5.673566, 1.20922, 17.735951], [4.015023, -0.949741, 18.577291], [5.66138, 4.184507, 19.366058], [4.00993, 1.956648, 20.062027], [5.657729, -0.233365, 20.784246], [4.110073, 6.263203, 0.410357], [5.763008, 4.071598, 1.139439], [4.109903, 1.846607, 1.83172], [5.754386, 6.979736, 2.611223], [4.105106, 4.812173, 3.466588], [5.749345, 2.560887, 4.003872], [4.099476, 0.27451, 4.716391], [5.700585, 2.820616, 15.164767], [4.049823, 0.490963, 15.165368], [5.752882, 5.713154, 13.850828], [4.076067, 3.437618, 13.102861], [5.729103, 1.179432, 12.599823], [4.097131, 6.367723, 11.754197], [5.740489, 4.137275, 10.945972], [4.100086, 1.889166, 10.286951], [5.744833, -0.349008, 9.510536], [4.095265, 4.858297, 8.625809], [5.74923, 2.544889, 8.105774], [4.079867, 0.260114, 7.371799], [5.749492, 5.511108, 6.029888], [4.068258, 3.188027, 6.066023], [8.964073, 5.747739, 16.478658], [7.323262, 3.470793, 17.218884], [8.978072, 1.210202, 17.737309], [7.31776, -0.950143, 18.578173], [8.966221, 4.183508, 19.363756], [7.310746, 1.956487, 20.062575], [8.961321, -0.231539, 20.776048], [7.418295, 6.262802, 0.410749], [9.067659, 4.071921, 1.131328], [7.406544, 1.845532, 1.83328], [9.052676, 6.981224, 2.598005], [7.407923, 4.810978, 3.46791], [9.050772, 2.553968, 3.97785], [7.364571, 0.270242, 4.714952], [9.002397, 2.816037, 15.165862], [7.354011, 0.491672, 15.162227], [9.061398, 5.711617, 13.864073], [7.38586, 3.437472, 13.102706], [9.033032, 1.164663, 12.596661], [7.379941, 6.367845, 11.753466], [9.046031, 4.136985, 10.930025], [7.385605, 1.889159, 10.285367], [9.016942, -0.363616, 9.595251], [7.393923, 4.857341, 8.625334], [9.053846, 2.569058, 8.139899], [7.443038, 0.258949, 7.370847], [9.049417, 5.508638, 5.937801], [7.42563, 3.186205, 6.066983]]}, "relaxed_by_dft_angstrom": {"symbols": ["Ta", "Ta", "Ta", "Ta", "Ta", "Ta", "Ta", "Ta", "Ta", "Ta", "Ta", "Ta", "Ta", "Ta", "Ta", "Ta", "Ta", "Ta", "Ta", "Ta", "Ta", "Ta", "Ta", "Ta", "Ta", "Sn", "Ta", "Ta", "Ta", "Ta", "Ta", "Ta", "Ta", "Ta", "Ta", "Ta", "Ta", "Ta", "Ta", "Ta", "Ta", "Ta", "Ta", "Ta", "Ta", "Ta", "Ta", "Ta", "Ta", "Ta", "Ta", "Ta", "Ta", "Ta", "Ta", "Ta", "Ta", "Ta", "Ta", "Ta", "Ta", "Ta", "Ta", "Ta", "Ta", "Ta", "Ta", "Ta", "Ta", "Ta", "Ta", "Ta", "Ta", "Ta", "Ta", "Ta", "Ta", "Ta", "Ta", "Ta", "Ta", "Ta", "Ta", "Ta"], "cell": [[9.9156, 0.0, 0.0], [0.0, 7.390652, 0.0], [-0.110173, -1.354953, 21.16825]], "positions": [[2.369348, 5.77643, 16.499682], [0.723549, 3.497325, 17.202437], [2.375035, 1.233506, 17.734499], [0.718157, -0.92885, 18.590798], [2.365536, 4.20078, 19.361202], [0.712381, 1.979246, 20.05935], [2.364914, -0.205316, 20.783702], [0.817579, 6.29636, 0.409331], [2.470385, 4.104992, 1.132725], [0.813344, 1.873392, 1.827118], [2.462758, 7.022192, 2.61212], [0.806665, 4.885283, 3.457975], [2.466698, 2.611406, 3.962062], [0.815783, 0.398873, 4.711871], [2.398613, 2.799724, 15.161675], [0.742423, 0.475934, 15.131086], [2.424267, 5.657437, 13.880264], [0.759092, 3.385327, 13.109042], [2.41613, 1.119177, 12.581042], [0.764581, 6.30972, 11.760292], [2.417941, 4.086541, 10.941316], [0.769249, 1.822602, 10.301126], [2.471645, -0.419838, 9.605056], [0.776014, 4.802991, 8.644454], [2.440507, 2.558883, 8.142098], [0.773879, 0.229996, 7.452119], [2.45618, 5.503832, 5.932372], [0.790023, 3.228216, 6.034324], [5.675579, 5.783654, 16.489945], [4.028284, 3.500005, 17.208204], [5.680652, 1.234416, 17.7299], [4.026202, -0.928044, 18.589014], [5.67255, 4.202609, 19.36115], [4.018779, 1.982117, 20.056176], [5.668958, -0.202388, 20.787417], [4.116235, 6.292217, 0.406222], [5.773809, 4.103702, 1.137763], [4.120822, 1.873701, 1.829308], [5.768136, 7.006232, 2.600987], [4.111253, 4.842431, 3.471548], [5.762265, 2.588008, 3.987927], [4.130435, 0.294443, 4.709939], [5.698365, 2.81949, 15.156958], [4.049173, 0.482455, 15.131484], [5.725068, 5.663899, 13.861136], [4.061644, 3.381466, 13.091447], [5.718288, 1.132229, 12.583469], [4.082969, 6.320588, 11.755979], [5.725668, 4.097735, 10.941972], [4.084277, 1.847828, 10.27672], [5.730105, -0.384959, 9.495174], [4.091206, 4.835722, 8.638567], [5.734814, 2.535285, 8.097823], [4.046272, 0.270604, 7.355513], [5.749557, 5.51264, 6.080831], [4.075932, 3.169393, 6.061314], [8.983492, 5.7762, 16.498996], [7.333832, 3.499967, 17.206998], [8.985699, 1.233464, 17.734421], [7.326199, -0.928033, 18.588656], [8.978345, 4.200715, 19.360997], [7.322682, 1.982026, 20.056456], [8.972682, -0.205929, 20.783197], [7.434291, 6.292079, 0.405863], [9.076508, 4.105412, 1.133505], [7.422774, 1.873065, 1.829099], [9.075131, 7.023118, 2.615668], [7.418285, 4.841701, 3.471901], [9.059583, 2.607539, 3.962263], [7.395128, 0.292226, 4.70771], [9.00062, 2.799096, 15.161473], [7.351072, 0.483375, 15.132178], [9.024657, 5.657815, 13.879111], [7.372203, 3.381786, 13.091916], [9.018607, 1.119609, 12.580924], [7.362196, 6.320539, 11.754603], [9.03238, 4.08632, 10.940918], [7.369871, 1.847854, 10.276163], [8.986604, -0.42005, 9.602598], [7.374578, 4.835793, 8.639283], [9.02982, 2.559166, 8.14091], [7.414263, 0.27209, 7.352983], [9.045812, 5.504083, 5.934957], [7.422153, 3.168542, 6.059591]]}}], "run_times": ["r²SCAN equation of state in the DFT code (1 atoms): 13 s on 16 vCPUs (Intel Xeon).", "vibrations with the learned potential PET-OMat (128 atoms): 99 s on 16 vCPUs (AMD EPYC).", "search for sites, and vibrations, with the learned potential PET-OMat, 4 runs (80 to 128 atoms): 121 to 213 s each on 16 vCPUs (AMD EPYC).", "r²SCAN relaxation, 13 runs (80 to 128 atoms): 41 to 1,151 s each on 16 vCPUs (AMD EPYC, Intel Xeon).", "search for the boundary's structure with the learned potential PET-OMat, 3 runs (80 to 108 atoms): 35 to 61 s each on 16 vCPUs (AMD EPYC)."]}